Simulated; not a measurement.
{"material": "P in Au at 450 K", "family": "solutes at the grain boundaries of liners, plugs and other chip metals", "design": {"metal": "Au", "solute": "P", "kelvin": 450}, "subject": "A solute's segregation to high-angle grain boundaries of a metal", "method": "The DFT code: r²SCAN with PAW at 420 eV and Gaussian smearing of 0.2 eV, extrapolated to none, with spin where the host is Co, and a starting spin on solutes that may keep one. One solute lies in a crystal of 96 to 128 atoms, or at one of three high-angle boundaries in a periodic bicrystal of 80 to 112. The learned potential PET-OMat (or PET-MAD, for Ti, and for O and F in Co, Mo and W) picks up to four sites at each, and DFT relaxes them. The boundaries' widths, the harmonic vibrations and the thermal expansion come from such a potential. White and Coghlan's isotherm combines the sites. Each energy is corrected, from DFT's stress, for the strain that the cell would release if the grain could swell or the boundary widen. The boundary's stiffness is the potential's.", "check_against_measurements": {"summary": "No usable free energy of one solute was found measured in any of these metals, so the checks are on others. On fourteen pairs in Cu, Ni, Al, Pt and Nb, the change between two solutes was 0.28 eV off, against 0.46 for predicting no change, and on ten in Fe it was 0.55 against 0.35, mostly since P and S were 1.1 and 0.7 eV too strong, with nearly every large change in the right direction. The measured values were about 0.6 of ours, so the error grows with the strength. Four pairs in hcp metals were checked, which is too few for a verdict. Ca and Y in Mg (−0.37 and −0.25 eV) were near the −0.32 and −0.27 that we derived from single boundaries' profiles (Mouhib 2024, whose own value from the peak is about −0.16, and Robson 2016). Co and Cr in Zr were too strong by 1.2 and 0.5 eV, against tracer diffusion's −0.07 and 0 (Corvalán Moya 2007), and the cause is unchecked. In an as-grown Ru film, which needn't be at equilibrium, one impurity that segregates in our calculation wasn't enriched at the boundaries (Wang and co-workers). Nothing checks the deepest site or the added volume, and the clean boundaries' energies, which the reports print, failed a check against hot metals, by threefold in W and Mo.", "properties": {"free energy of segregation to the boundaries": {"bar": "unchecked", "least_change_taken_as_resolved": "0.7 eV"}}, "failed": {"a clean boundary's energy": "an error in a change of 0.60 in the logarithm, against a bar of 0.30 and 0.50 for predicting no change"}}, "limits": "Three ordered boundaries stand for a polycrystal's. The sites fill independently, so solutes neither attract nor repel one another, beyond their own images 5 to 10 Å away. Whether the solute would dissolve or precipitate isn't tested. A site is set aside if the boundary rebuilds around it and stays so without the solute. In the small cell one grain can slide about 1 Å towards a solute. Such sites are kept, and their number is rough. A solute with no preference comes out near −0.05 eV, since the sites that are counted can make several monolayers. The boundaries in Ti, hcp Co and Au include twins or other boundaries of low energy, since some that are more general rebuild in the potential. r²SCAN in the DFT code gives hcp Co a fault of −75 mJ/m², against a measured 27 (Korner 1983), and magnetises Pd, which is held nonmagnetic here. The causes are unchecked. A solute with spin starts from one state in each cell, and no lower one is sought. In test cells of non-magnetic metals, of which only Cu's had a grain boundary, other starts lowered none by more than 0.13 eV, except Co in Au (0.7 eV). At the twist boundaries of Ti and hcp Co, the k-mesh lacks some of the cell's symmetry along its long axis, which the DFT code may warn of. The effect wasn't measured.", "values": [{"property": "volume that one dissolved atom adds", "value": 2.147, "unit": "Å³"}, {"property": "free energy of segregation to the boundaries", "value": -0.723, "unit": "eV"}, {"property": "segregation energy at the deepest site that was calculated", "value": -0.772, "unit": "eV"}], "free_energy_of_segregation_eV_by_kelvin": {"400": -0.719, "500": -0.728, "600": -0.738, "700": -0.747, "800": -0.757, "900": -0.768}, "report": "Au is fcc here, with a = 4.124 Å and a bulk modulus of 153 GPa.\nIn the grain, P (in place of one Au, 4 neighbours at 2.52–2.62 Å and the next at 2.85) changes the volume by +2.15 Å³, or +12% of one Au atom's. The learned potential PET-OMat relaxed that cell, and r²SCAN relaxed it further.\nThe energy to move one P from the grain to each site, without vibrations, so that a negative one attracts it. The learned potential PET-OMat picked and first relaxed these sites, and r²SCAN in the DFT code relaxed them further wherever its forces asked for that. A site's number names a place in that clean boundary, and is the same for every solute in this metal. Its count can take in other sites that are nearly alike.\n  Σ9(221) tilt, clean 0.28 J/m² at 0 K:\n    -0.59 eV, counted as 7.8 sites/nm² (interstitial, with like sites only 2.91 Å apart, 8 neighbours at 2.42–2.94 Å and the next at 3.66)\n    -0.40 eV, counted as 3.3 sites/nm² (in place of one Au, 0.6 Å from site 3, with like sites only 2.92 Å apart, 4 neighbours at 2.47–2.51 Å and the next at 2.92)\n    -0.39 eV, counted as 3.9 sites/nm² (in place of one Au, 0.7 Å from site 1, with like sites only 2.92 Å apart, 6 neighbours at 2.42–2.86 Å and the next at 3.25)\n  Σ11(113) tilt, clean 0.12 J/m² at 0 K:\n    -0.36 eV, counted as 14.2 sites/nm² (in place of one Au, 0.8 Å from site 1, with like sites only 2.75 Å apart, 5 neighbours at 2.46–2.59 Å and the next at 3.21)\n    -0.34 eV, counted as 7.1 sites/nm² (interstitial, with like sites only 2.92 Å apart, 8 neighbours at 2.43–3.04 Å and the next at 3.42)\n    -0.26 eV, counted as 14.2 sites/nm² (in place of one Au, 0.8 Å from site 2, with like sites only 2.92 Å apart, 5 neighbours at 2.45–2.69 Å and the next at 2.91)\n  Σ5(100) twist, clean 0.32 J/m² at 0 K:\n    -0.77 eV, counted as 9.4 sites/nm² (interstitial, 7 neighbours at 2.37–2.80 Å and the next at 3.65)\n    -0.77 eV, counted as 4.7 sites/nm² (in place of one Au, 1.1 Å from site 1, with like sites only 2.70 Å apart, 5 neighbours at 2.34–2.74 Å and the next at 3.26)\n    -0.49 eV, counted as 9.4 sites/nm² (in place of one Au, 0.4 Å from site 1, with like sites only 2.70 Å apart, 7 neighbours at 2.46–2.70 Å and the next at 3.08)\n    Sites set aside, since the metal stayed rebuilt in the potential once the solute was gone: 1.\nTo the three boundaries together, at 450 K and a quarter of a monolayer, the free energy of segregation is -0.72 eV. It would be -0.69 without the vibrations and thermal expansion, which are the learned potential's, on the structures that it relaxed.", "cells": [{"cell": "clean grain", "k_mesh": [3, 3, 3], "energy_eV": -1421658.6467192245, "stress_GPa": [[0.0945, -0.0, -0.0], [-0.0, 0.0945, 0.0], [-0.0, 0.0, 0.0945]], "total_site_moment_bohr_magnetons": 0.0, "start_made_by": "the ideal lattice", "start_angstrom": {"symbols": ["Au", "Au", "Au", "Au", "Au", "Au", "Au", "Au", "Au", "Au", "Au", "Au", "Au", "Au", "Au", "Au", "Au", "Au", "Au", "Au", "Au", "Au", "Au", "Au", "Au", "Au", "Au", "Au", "Au", "Au", "Au", "Au", "Au", "Au", "Au", "Au", "Au", "Au", "Au", "Au", "Au", "Au", "Au", "Au", "Au", "Au", "Au", "Au", "Au", "Au", "Au", "Au", "Au", "Au", "Au", "Au", "Au", "Au", "Au", "Au", "Au", "Au", "Au", "Au", "Au", "Au", "Au", "Au", "Au", "Au", "Au", "Au", "Au", "Au", "Au", "Au", "Au", "Au", "Au", "Au", "Au", "Au", "Au", "Au", "Au", "Au", "Au", "Au", "Au", "Au", "Au", "Au", "Au", "Au", "Au", "Au", "Au", "Au", "Au", "Au", "Au", "Au", "Au", "Au", "Au", "Au", "Au", "Au"], "cell": [[12.3729, 0.0, 0.0], [0.0, 12.3729, 0.0], [0.0, 0.0, 12.3729]], "positions": [[0.0, 0.0, 0.0], [0.0, 2.06215, 2.06215], [2.06215, 0.0, 2.06215], [2.06215, 2.06215, 0.0], [0.0, 0.0, 4.1243], [0.0, 2.06215, 6.18645], [2.06215, 0.0, 6.18645], [2.06215, 2.06215, 4.1243], [0.0, 0.0, 8.2486], [0.0, 2.06215, 10.31075], [2.06215, 0.0, 10.31075], [2.06215, 2.06215, 8.2486], [0.0, 4.1243, 0.0], [0.0, 6.18645, 2.06215], [2.06215, 4.1243, 2.06215], [2.06215, 6.18645, 0.0], [0.0, 4.1243, 4.1243], [0.0, 6.18645, 6.18645], [2.06215, 4.1243, 6.18645], [2.06215, 6.18645, 4.1243], [0.0, 4.1243, 8.2486], [0.0, 6.18645, 10.31075], [2.06215, 4.1243, 10.31075], [2.06215, 6.18645, 8.2486], [0.0, 8.2486, 0.0], [0.0, 10.31075, 2.06215], [2.06215, 8.2486, 2.06215], [2.06215, 10.31075, 0.0], [0.0, 8.2486, 4.1243], [0.0, 10.31075, 6.18645], [2.06215, 8.2486, 6.18645], [2.06215, 10.31075, 4.1243], [0.0, 8.2486, 8.2486], [0.0, 10.31075, 10.31075], [2.06215, 8.2486, 10.31075], [2.06215, 10.31075, 8.2486], [4.1243, 0.0, 0.0], [4.1243, 2.06215, 2.06215], [6.18645, 0.0, 2.06215], [6.18645, 2.06215, 0.0], [4.1243, 0.0, 4.1243], [4.1243, 2.06215, 6.18645], [6.18645, 0.0, 6.18645], [6.18645, 2.06215, 4.1243], [4.1243, 0.0, 8.2486], [4.1243, 2.06215, 10.31075], [6.18645, 0.0, 10.31075], [6.18645, 2.06215, 8.2486], [4.1243, 4.1243, 0.0], [4.1243, 6.18645, 2.06215], [6.18645, 4.1243, 2.06215], [6.18645, 6.18645, 0.0], [4.1243, 4.1243, 4.1243], [4.1243, 6.18645, 6.18645], [6.18645, 4.1243, 6.18645], [6.18645, 6.18645, 4.1243], [4.1243, 4.1243, 8.2486], [4.1243, 6.18645, 10.31075], [6.18645, 4.1243, 10.31075], [6.18645, 6.18645, 8.2486], [4.1243, 8.2486, 0.0], [4.1243, 10.31075, 2.06215], [6.18645, 8.2486, 2.06215], [6.18645, 10.31075, 0.0], [4.1243, 8.2486, 4.1243], [4.1243, 10.31075, 6.18645], [6.18645, 8.2486, 6.18645], [6.18645, 10.31075, 4.1243], [4.1243, 8.2486, 8.2486], [4.1243, 10.31075, 10.31075], [6.18645, 8.2486, 10.31075], [6.18645, 10.31075, 8.2486], [8.2486, 0.0, 0.0], [8.2486, 2.06215, 2.06215], [10.31075, 0.0, 2.06215], [10.31075, 2.06215, 0.0], [8.2486, 0.0, 4.1243], [8.2486, 2.06215, 6.18645], [10.31075, 0.0, 6.18645], [10.31075, 2.06215, 4.1243], [8.2486, 0.0, 8.2486], [8.2486, 2.06215, 10.31075], [10.31075, 0.0, 10.31075], [10.31075, 2.06215, 8.2486], [8.2486, 4.1243, 0.0], [8.2486, 6.18645, 2.06215], [10.31075, 4.1243, 2.06215], [10.31075, 6.18645, 0.0], [8.2486, 4.1243, 4.1243], [8.2486, 6.18645, 6.18645], [10.31075, 4.1243, 6.18645], [10.31075, 6.18645, 4.1243], [8.2486, 4.1243, 8.2486], [8.2486, 6.18645, 10.31075], [10.31075, 4.1243, 10.31075], [10.31075, 6.18645, 8.2486], [8.2486, 8.2486, 0.0], [8.2486, 10.31075, 2.06215], [10.31075, 8.2486, 2.06215], [10.31075, 10.31075, 0.0], [8.2486, 8.2486, 4.1243], [8.2486, 10.31075, 6.18645], [10.31075, 8.2486, 6.18645], [10.31075, 10.31075, 4.1243], [8.2486, 8.2486, 8.2486], [8.2486, 10.31075, 10.31075], [10.31075, 8.2486, 10.31075], [10.31075, 10.31075, 8.2486]]}, "relaxed_by_dft_angstrom": {"symbols": ["Au", "Au", "Au", "Au", "Au", "Au", "Au", "Au", "Au", "Au", "Au", "Au", "Au", "Au", "Au", "Au", "Au", "Au", "Au", "Au", "Au", "Au", "Au", "Au", "Au", "Au", "Au", "Au", "Au", "Au", "Au", "Au", "Au", "Au", "Au", "Au", "Au", "Au", "Au", "Au", "Au", "Au", "Au", "Au", "Au", "Au", "Au", "Au", "Au", "Au", "Au", "Au", "Au", "Au", "Au", "Au", "Au", "Au", "Au", "Au", "Au", "Au", "Au", "Au", "Au", "Au", "Au", "Au", "Au", "Au", "Au", "Au", "Au", "Au", "Au", "Au", "Au", "Au", "Au", "Au", "Au", "Au", "Au", "Au", "Au", "Au", "Au", "Au", "Au", "Au", "Au", "Au", "Au", "Au", "Au", "Au", "Au", "Au", "Au", "Au", "Au", "Au", "Au", "Au", "Au", "Au", "Au", "Au"], "cell": [[12.3729, 0.0, 0.0], [0.0, 12.3729, 0.0], [0.0, 0.0, 12.3729]], "positions": [[0.0, 0.0, 0.0], [0.0, 2.06215, 2.06215], [2.06215, 0.0, 2.06215], [2.06215, 2.06215, 0.0], [0.0, 0.0, 4.1243], [0.0, 2.06215, 6.18645], [2.06215, 0.0, 6.18645], [2.06215, 2.06215, 4.1243], [0.0, 0.0, 8.2486], [0.0, 2.06215, 10.31075], [2.06215, 0.0, 10.31075], [2.06215, 2.06215, 8.2486], [0.0, 4.1243, 0.0], [0.0, 6.18645, 2.06215], [2.06215, 4.1243, 2.06215], [2.06215, 6.18645, 0.0], [0.0, 4.1243, 4.1243], [0.0, 6.18645, 6.18645], [2.06215, 4.1243, 6.18645], [2.06215, 6.18645, 4.1243], [0.0, 4.1243, 8.2486], [0.0, 6.18645, 10.31075], [2.06215, 4.1243, 10.31075], [2.06215, 6.18645, 8.2486], [0.0, 8.2486, 0.0], [0.0, 10.31075, 2.06215], [2.06215, 8.2486, 2.06215], [2.06215, 10.31075, 0.0], [0.0, 8.2486, 4.1243], [0.0, 10.31075, 6.18645], [2.06215, 8.2486, 6.18645], [2.06215, 10.31075, 4.1243], [0.0, 8.2486, 8.2486], [0.0, 10.31075, 10.31075], [2.06215, 8.2486, 10.31075], [2.06215, 10.31075, 8.2486], [4.1243, 0.0, 0.0], [4.1243, 2.06215, 2.06215], [6.18645, 0.0, 2.06215], [6.18645, 2.06215, 0.0], [4.1243, 0.0, 4.1243], [4.1243, 2.06215, 6.18645], [6.18645, 0.0, 6.18645], [6.18645, 2.06215, 4.1243], [4.1243, 0.0, 8.2486], [4.1243, 2.06215, 10.31075], [6.18645, 0.0, 10.31075], [6.18645, 2.06215, 8.2486], [4.1243, 4.1243, 0.0], [4.1243, 6.18645, 2.06215], [6.18645, 4.1243, 2.06215], [6.18645, 6.18645, 0.0], [4.1243, 4.1243, 4.1243], [4.1243, 6.18645, 6.18645], [6.18645, 4.1243, 6.18645], [6.18645, 6.18645, 4.1243], [4.1243, 4.1243, 8.2486], [4.1243, 6.18645, 10.31075], [6.18645, 4.1243, 10.31075], [6.18645, 6.18645, 8.2486], [4.1243, 8.2486, 0.0], [4.1243, 10.31075, 2.06215], [6.18645, 8.2486, 2.06215], [6.18645, 10.31075, 0.0], [4.1243, 8.2486, 4.1243], [4.1243, 10.31075, 6.18645], [6.18645, 8.2486, 6.18645], [6.18645, 10.31075, 4.1243], [4.1243, 8.2486, 8.2486], [4.1243, 10.31075, 10.31075], [6.18645, 8.2486, 10.31075], [6.18645, 10.31075, 8.2486], [8.2486, 0.0, 0.0], [8.2486, 2.06215, 2.06215], [10.31075, 0.0, 2.06215], [10.31075, 2.06215, 0.0], [8.2486, 0.0, 4.1243], [8.2486, 2.06215, 6.18645], [10.31075, 0.0, 6.18645], [10.31075, 2.06215, 4.1243], [8.2486, 0.0, 8.2486], [8.2486, 2.06215, 10.31075], [10.31075, 0.0, 10.31075], [10.31075, 2.06215, 8.2486], [8.2486, 4.1243, 0.0], [8.2486, 6.18645, 2.06215], [10.31075, 4.1243, 2.06215], [10.31075, 6.18645, 0.0], [8.2486, 4.1243, 4.1243], [8.2486, 6.18645, 6.18645], [10.31075, 4.1243, 6.18645], [10.31075, 6.18645, 4.1243], [8.2486, 4.1243, 8.2486], [8.2486, 6.18645, 10.31075], [10.31075, 4.1243, 10.31075], [10.31075, 6.18645, 8.2486], [8.2486, 8.2486, 0.0], [8.2486, 10.31075, 2.06215], [10.31075, 8.2486, 2.06215], [10.31075, 10.31075, 0.0], [8.2486, 8.2486, 4.1243], [8.2486, 10.31075, 6.18645], [10.31075, 8.2486, 6.18645], [10.31075, 10.31075, 4.1243], [8.2486, 8.2486, 8.2486], [8.2486, 10.31075, 10.31075], [10.31075, 8.2486, 10.31075], [10.31075, 10.31075, 8.2486]]}}, {"cell": "grain with one P", "site": "in place of one Au, 4 neighbours at 2.52–2.62 Å and the next at 2.85", "energy_from_the_grain_eV": 0.0, "k_mesh": [3, 3, 3], "energy_eV": -1409252.9709262354, "stress_GPa": [[-0.109, -0.0137, 0.0286], [-0.0137, -0.0618, -0.0035], [0.0286, -0.0035, -0.0653]], "total_site_moment_bohr_magnetons": 0.0, "start_made_by": "relaxation in the learned potential PET-OMat", "start_angstrom": {"symbols": ["P", "Au", "Au", "Au", "Au", "Au", "Au", "Au", "Au", "Au", "Au", "Au", "Au", "Au", "Au", "Au", "Au", "Au", "Au", "Au", "Au", "Au", "Au", "Au", "Au", "Au", "Au", "Au", "Au", "Au", "Au", "Au", "Au", "Au", "Au", "Au", "Au", "Au", "Au", "Au", "Au", "Au", "Au", "Au", "Au", "Au", "Au", "Au", "Au", "Au", "Au", "Au", "Au", "Au", "Au", "Au", "Au", "Au", "Au", "Au", "Au", "Au", "Au", "Au", "Au", "Au", "Au", "Au", "Au", "Au", "Au", "Au", "Au", "Au", "Au", "Au", "Au", "Au", "Au", "Au", "Au", "Au", "Au", "Au", "Au", "Au", "Au", "Au", "Au", "Au", "Au", "Au", "Au", "Au", "Au", "Au", "Au", "Au", "Au", "Au", "Au", "Au", "Au", "Au", "Au", "Au", "Au", "Au"], "cell": [[12.3729, 0.0, 0.0], [0.0, 12.3729, 0.0], [0.0, 0.0, 12.3729]], "positions": [[0.667814, 0.06101, -0.111535], [-0.037776, 2.064279, 2.062292], [2.052651, 0.005454, 2.063093], [2.123754, 2.106336, 0.01073], [-0.02055, 0.003554, 4.121481], [-0.016484, 2.058531, 6.195785], [2.039789, 0.002411, 6.186143], [2.042347, 2.068704, 4.124512], [-0.008944, 3.7e-05, 8.261966], [-0.026537, 2.028926, 10.349705], [2.147596, -0.003229, 10.256059], [2.054753, 2.072426, 8.24475], [-0.012141, 4.118453, 0.009499], [-0.018903, 6.189891, 2.068748], [2.045198, 4.137619, 2.07879], [2.039033, 6.191654, 0.006524], [-0.009099, 4.128504, 4.140566], [-0.005952, 6.180509, 6.209106], [2.0516, 4.125647, 6.193358], [2.049761, 6.190655, 4.13445], [-0.005131, 4.109859, 8.274153], [-0.015107, 6.186392, 10.326674], [2.052802, 4.129154, 10.31054], [2.052038, 6.186704, 8.257598], [-0.017031, 8.262226, 0.006469], [-0.040386, 10.310523, 2.069474], [2.040322, 8.252649, 2.072469], [2.076945, 10.302835, 0.003236], [-0.009832, 8.24203, 4.14279], [-0.01814, 10.31483, 6.193173], [2.051054, 8.24844, 6.190073], [2.039486, 10.312544, 4.123958], [-0.007201, 8.249639, 8.261801], [-0.032204, 10.328161, 10.326376], [2.047124, 8.252615, 10.310916], [2.051381, 10.300566, 8.23881], [4.206544, 0.002846, 0.004183], [4.144801, 2.076477, 2.08468], [6.192907, 0.001009, 2.083719], [6.197232, 2.080406, 0.01031], [4.090768, 0.002477, 4.117928], [4.115498, 2.07091, 6.179748], [6.152903, 0.001368, 6.182449], [6.187781, 2.070549, 4.136302], [4.122198, 0.000616, 8.230992], [4.165775, 2.08699, 10.295735], [6.198757, 1.8e-05, 10.301417], [6.195065, 2.072061, 8.238755], [4.112142, 4.139902, 0.008895], [4.110987, 6.195778, 2.075917], [6.188317, 4.139396, 2.077381], [6.149902, 6.194065, 0.009285], [4.114949, 4.132592, 4.132111], [4.115554, 6.188559, 6.192105], [6.184308, 4.131588, 6.191541], [6.182024, 6.190319, 4.136185], [4.119858, 4.131674, 8.247773], [4.11505, 6.194352, 10.311245], [6.193787, 4.141221, 10.310801], [6.184579, 6.188548, 8.249745], [4.096784, 8.254535, 0.008125], [4.131232, 10.308352, 2.074974], [6.183645, 8.245697, 2.075997], [6.193325, 10.297106, 0.01006], [4.112434, 8.250606, 4.129421], [4.113989, 10.306071, 6.178279], [6.182906, 8.245396, 6.189868], [6.184984, 10.307739, 4.133755], [4.117702, 8.246528, 8.246222], [4.156777, 10.290524, 10.299258], [6.190034, 8.240324, 10.31089], [6.1927, 10.303872, 8.238855], [8.254264, -0.001778, 0.012535], [8.249936, 2.063584, 2.072607], [10.317658, -0.000776, 2.050009], [10.304873, 2.042719, 0.016808], [8.226177, 0.001376, 4.142447], [8.249163, 2.065979, 6.193585], [10.293219, 0.001916, 6.196981], [10.297869, 2.058334, 4.130261], [8.226557, 0.001028, 8.243864], [8.249104, 2.061987, 10.322011], [10.302819, -0.004939, 10.341518], [10.304853, 2.051631, 8.269516], [8.224651, 4.139565, 0.009834], [8.246104, 6.189931, 2.07414], [10.298993, 4.125575, 2.066756], [10.293173, 6.187327, 0.008676], [8.250415, 4.129906, 4.137036], [8.252886, 6.186353, 6.197999], [10.312452, 4.120529, 6.2029], [10.310093, 6.186189, 4.137046], [8.254876, 4.126346, 8.256984], [8.248752, 6.188163, 10.318094], [10.304227, 4.11365, 10.332612], [10.313584, 6.182996, 8.26601], [8.224262, 8.238798, 0.009848], [8.251356, 10.311773, 2.071353], [10.29794, 8.250147, 2.066721], [10.314007, 10.331681, 0.013144], [8.249145, 8.246644, 4.136119], [8.247488, 10.309518, 6.192268], [10.310893, 8.248432, 6.199572], [10.297493, 10.316842, 4.132274], [8.252148, 8.246268, 8.253945], [8.248915, 10.3098, 10.320246], [10.299835, 8.254678, 10.327949], [10.301391, 10.317653, 8.261128]]}, "relaxed_by_dft_angstrom": {"symbols": ["P", "Au", "Au", "Au", "Au", "Au", "Au", "Au", "Au", "Au", "Au", "Au", "Au", "Au", "Au", "Au", "Au", "Au", "Au", "Au", "Au", "Au", "Au", "Au", "Au", "Au", "Au", "Au", "Au", "Au", "Au", "Au", "Au", "Au", "Au", "Au", "Au", "Au", "Au", "Au", "Au", "Au", "Au", "Au", "Au", "Au", "Au", "Au", "Au", "Au", "Au", "Au", "Au", "Au", "Au", "Au", "Au", "Au", "Au", "Au", "Au", "Au", "Au", "Au", "Au", "Au", "Au", "Au", "Au", "Au", "Au", "Au", "Au", "Au", "Au", "Au", "Au", "Au", "Au", "Au", "Au", "Au", "Au", "Au", "Au", "Au", "Au", "Au", "Au", "Au", "Au", "Au", "Au", "Au", "Au", "Au", "Au", "Au", "Au", "Au", "Au", "Au", "Au", "Au", "Au", "Au", "Au", "Au"], "cell": [[12.3729, 0.0, 0.0], [0.0, 12.3729, 0.0], [0.0, 0.0, 12.3729]], "positions": [[0.575693, 0.049676, -0.090707], [-0.032635, 2.060305, 2.061089], [2.048556, 0.001363, 2.069823], [2.085554, 2.092517, 0.013319], [-0.018219, 0.001118, 4.127457], [-0.005635, 2.06477, 6.192026], [2.05578, 0.001993, 6.191562], [2.052647, 2.066701, 4.128275], [-0.016822, 0.000553, 8.24874], [-0.031353, 2.039247, 10.33972], [2.10114, -0.001967, 10.275445], [2.055219, 2.073302, 8.249404], [-0.016992, 4.128799, 0.009507], [-0.006812, 6.189517, 2.072428], [2.054368, 4.132358, 2.07789], [2.055156, 6.189481, 0.006222], [-0.005905, 4.129127, 4.135974], [-0.011486, 6.18455, 6.201121], [2.05598, 4.128887, 6.192183], [2.056303, 6.189693, 4.13294], [-0.00583, 4.118735, 8.264059], [-0.005085, 6.189063, 10.318477], [2.054374, 4.128504, 10.311422], [2.055804, 6.18894, 8.253637], [-0.017733, 8.254105, 0.008634], [-0.033479, 10.312923, 2.068172], [2.051699, 8.250864, 2.072406], [2.06033, 10.304967, 0.00984], [-0.006967, 8.242209, 4.139703], [-0.00654, 10.309599, 6.191292], [2.055986, 8.247757, 6.19115], [2.051263, 10.310385, 4.128037], [-0.005668, 8.251401, 8.258695], [-0.031758, 10.330772, 10.328981], [2.053419, 8.252641, 10.313837], [2.055493, 10.301558, 8.246647], [4.186908, 0.001224, 0.008839], [4.136872, 2.07139, 2.080328], [6.190721, 0.00169, 2.083206], [6.191317, 2.077933, 0.008334], [4.10517, 0.002258, 4.122337], [4.124324, 2.067144, 6.188964], [6.169056, 0.001294, 6.189638], [6.189998, 2.068552, 4.137211], [4.11857, 0.001231, 8.250297], [4.144597, 2.077329, 10.306312], [6.191358, 0.001103, 10.303977], [6.191755, 2.070229, 8.244914], [4.113713, 4.126791, 0.00753], [4.123546, 6.191598, 2.070509], [6.189473, 4.134549, 2.075014], [6.168617, 6.190065, 0.007528], [4.120074, 4.130011, 4.134152], [4.116076, 6.188642, 6.192984], [6.181956, 4.12867, 6.192404], [6.180013, 6.189758, 4.132459], [4.121576, 4.131015, 8.251055], [4.124392, 6.190396, 10.314736], [6.191995, 4.136116, 10.312412], [6.182716, 6.188672, 8.253087], [4.107398, 8.257054, 0.006081], [4.12991, 10.307927, 2.074841], [6.187328, 8.24636, 2.072614], [6.19118, 10.298833, 0.007611], [4.117987, 8.249297, 4.131746], [4.123832, 10.309955, 6.187614], [6.180781, 8.248714, 6.191365], [6.18739, 10.308853, 4.134287], [4.121243, 8.24609, 8.250858], [4.141979, 10.298915, 10.308095], [6.191786, 8.242304, 10.312815], [6.19121, 10.305492, 8.245115], [8.244523, 0.000501, 0.01055], [8.248925, 2.065029, 2.072173], [10.312129, 0.000258, 2.048214], [10.299744, 2.045777, 0.011891], [8.234927, 0.001542, 4.14296], [8.253043, 2.067492, 6.192018], [10.300489, 0.001295, 6.191944], [10.304864, 2.060173, 4.126401], [8.232794, 0.001193, 8.241266], [8.24637, 2.066039, 10.316526], [10.294484, -0.000397, 10.334913], [10.30566, 2.058394, 8.261386], [8.233757, 4.139806, 0.007844], [8.249707, 6.189555, 2.073421], [10.303586, 4.124731, 2.06737], [10.301362, 6.189104, 0.007561], [8.247934, 4.12795, 4.133584], [8.245055, 6.187893, 6.194323], [10.307428, 4.124406, 6.195885], [10.304683, 6.187257, 4.133507], [8.249743, 4.127937, 8.254132], [8.254782, 6.188703, 10.314711], [10.306686, 4.11869, 10.324081], [10.308439, 6.18704, 8.258995], [8.234787, 8.237841, 0.007402], [8.249959, 10.311474, 2.070828], [10.30292, 8.252144, 2.067608], [10.307898, 10.333141, 0.011144], [8.246374, 8.24907, 4.132627], [8.250842, 10.30813, 6.191194], [10.305665, 8.249413, 6.195792], [10.303148, 10.314434, 4.128333], [8.24943, 8.247917, 8.254094], [8.247861, 10.309662, 10.317024], [10.306586, 8.257472, 10.323217], [10.304556, 10.315905, 8.25864]]}}, {"cell": "clean Σ9(221) tilt boundary", "k_mesh": [4, 4, 2], "energy_eV": -1263693.6479817806, "stress_GPa": [[1.8215, -0.0, -0.0], [-0.0, 0.8446, -0.0224], [-0.0, -0.0224, 0.1522]], "total_site_moment_bohr_magnetons": 0.0, "start_made_by": "relaxation in the learned potential PET-OMat", "start_angstrom": {"symbols": ["Au", "Au", "Au", "Au", "Au", "Au", "Au", "Au", "Au", "Au", "Au", "Au", "Au", "Au", "Au", "Au", "Au", "Au", "Au", "Au", "Au", "Au", "Au", "Au", "Au", "Au", "Au", "Au", "Au", "Au", "Au", "Au", "Au", "Au", "Au", "Au", "Au", "Au", "Au", "Au", "Au", "Au", "Au", "Au", "Au", "Au", "Au", "Au", "Au", "Au", "Au", "Au", "Au", "Au", "Au", "Au", "Au", "Au", "Au", "Au", "Au", "Au", "Au", "Au", "Au", "Au", "Au", "Au", "Au", "Au", "Au", "Au", "Au", "Au", "Au", "Au", "Au", "Au", "Au", "Au", "Au", "Au", "Au", "Au", "Au", "Au", "Au", "Au", "Au", "Au", "Au", "Au", "Au", "Au", "Au", "Au"], "cell": [[8.748961, -0.0, -0.0], [-0.0, 8.748961, -0.0], [-0.0, 0.874896, 22.723757]], "positions": [[0.733412, 8.960013, 17.651786], [2.191572, 2.654693, 18.190773], [0.733412, 5.008933, 18.8799], [2.191572, 7.443583, 19.701152], [0.733412, 1.157521, 20.371398], [2.191572, 3.588873, 20.951993], [0.733412, 5.997183, 21.730097], [2.191572, 8.419217, 22.417087], [0.733412, 1.274692, 0.333305], [2.191572, 3.696726, 1.020296], [0.733412, 6.105035, 1.798399], [2.191572, 8.536388, 2.378995], [0.733412, 2.250326, 3.049241], [2.191572, 4.684976, 3.870492], [0.733412, 7.039216, 4.559619], [2.191572, 0.733896, 5.098607], [2.191572, 6.579051, 16.989356], [0.733412, 2.227644, 15.759791], [2.191572, 4.598527, 15.063931], [0.733412, 7.06246, 14.569688], [2.191572, 0.665099, 13.858661], [0.733412, 3.07793, 13.030464], [2.191572, 5.591557, 12.386317], [0.733412, 8.031318, 11.790418], [2.191572, 1.662591, 10.959975], [0.733412, 4.102352, 10.364076], [2.191572, 6.615979, 9.719929], [0.733412, 9.02881, 8.891731], [2.191572, 2.631449, 8.180705], [0.733412, 5.095382, 7.686462], [2.191572, 7.466265, 6.990602], [0.733412, 3.114858, 5.761037], [3.649732, 8.960013, 17.651786], [5.107893, 2.654693, 18.190773], [3.649732, 5.008933, 18.8799], [5.107893, 7.443583, 19.701152], [3.649732, 1.157521, 20.371398], [5.107893, 3.588873, 20.951993], [3.649732, 5.997183, 21.730097], [5.107893, 8.419217, 22.417087], [3.649732, 1.274692, 0.333305], [5.107893, 3.696726, 1.020296], [3.649732, 6.105035, 1.798399], [5.107893, 8.536388, 2.378995], [3.649732, 2.250326, 3.049241], [5.107893, 4.684976, 3.870492], [3.649732, 7.039216, 4.559619], [5.107893, 0.733896, 5.098607], [5.107893, 6.579051, 16.989356], [3.649732, 2.227644, 15.759791], [5.107893, 4.598527, 15.063931], [3.649732, 7.06246, 14.569688], [5.107893, 0.665099, 13.858661], [3.649732, 3.07793, 13.030464], [5.107893, 5.591557, 12.386317], [3.649732, 8.031318, 11.790418], [5.107893, 1.662591, 10.959975], [3.649732, 4.102352, 10.364076], [5.107893, 6.615979, 9.719929], [3.649732, 9.02881, 8.891731], [5.107893, 2.631449, 8.180705], [3.649732, 5.095382, 7.686462], [5.107893, 7.466265, 6.990602], [3.649732, 3.114858, 5.761037], [6.566053, 8.960013, 17.651786], [8.024213, 2.654693, 18.190773], [6.566053, 5.008933, 18.8799], [8.024213, 7.443583, 19.701152], [6.566053, 1.157521, 20.371398], [8.024213, 3.588873, 20.951993], [6.566053, 5.997183, 21.730097], [8.024213, 8.419217, 22.417087], [6.566053, 1.274692, 0.333305], [8.024213, 3.696726, 1.020296], [6.566053, 6.105035, 1.798399], [8.024213, 8.536388, 2.378995], [6.566053, 2.250326, 3.049241], [8.024213, 4.684976, 3.870492], [6.566053, 7.039216, 4.559619], [8.024213, 0.733896, 5.098607], [8.024213, 6.579051, 16.989356], [6.566053, 2.227644, 15.759791], [8.024213, 4.598527, 15.063931], [6.566053, 7.06246, 14.569688], [8.024213, 0.665099, 13.858661], [6.566053, 3.07793, 13.030464], [8.024213, 5.591557, 12.386317], [6.566053, 8.031318, 11.790418], [8.024213, 1.662591, 10.959975], [6.566053, 4.102352, 10.364076], [8.024213, 6.615979, 9.719929], [6.566053, 9.02881, 8.891731], [8.024213, 2.631449, 8.180705], [6.566053, 5.095382, 7.686462], [8.024213, 7.466265, 6.990602], [6.566053, 3.114858, 5.761037]]}, "relaxed_by_dft_angstrom": {"symbols": ["Au", "Au", "Au", "Au", "Au", "Au", "Au", "Au", "Au", "Au", "Au", "Au", "Au", "Au", "Au", "Au", "Au", "Au", "Au", "Au", "Au", "Au", "Au", "Au", "Au", "Au", "Au", "Au", "Au", "Au", "Au", "Au", "Au", "Au", "Au", "Au", "Au", "Au", "Au", "Au", "Au", "Au", "Au", "Au", "Au", "Au", "Au", "Au", "Au", "Au", "Au", "Au", "Au", "Au", "Au", "Au", "Au", "Au", "Au", "Au", "Au", "Au", "Au", "Au", "Au", "Au", "Au", "Au", "Au", "Au", "Au", "Au", "Au", "Au", "Au", "Au", "Au", "Au", "Au", "Au", "Au", "Au", "Au", "Au", "Au", "Au", "Au", "Au", "Au", "Au", "Au", "Au", "Au", "Au", "Au", "Au"], "cell": [[8.748961, 0.0, 0.0], [0.0, 8.748961, 0.0], [0.0, 0.874896, 22.723757]], "positions": [[0.733412, 8.955521, 17.629233], [2.191572, 2.656861, 18.177018], [0.733412, 5.007063, 18.882518], [2.191572, 7.455437, 19.694462], [0.733412, 1.166417, 20.348328], [2.191572, 3.591299, 20.96301], [0.733412, 6.002419, 21.722182], [2.191572, 8.431066, 22.413244], [0.733412, 1.262843, 0.337149], [2.191572, 3.69149, 1.02821], [0.733412, 6.10261, 1.787383], [2.191572, 8.527492, 2.402065], [0.733412, 2.238472, 3.055931], [2.191572, 4.686846, 3.867875], [0.733412, 7.037048, 4.573375], [2.191572, 0.738388, 5.12116], [2.191572, 6.568374, 16.993431], [0.733412, 2.22723, 15.748321], [2.191572, 4.59751, 15.075037], [0.733412, 7.068918, 14.577137], [2.191572, 0.666951, 13.856788], [0.733412, 3.088457, 13.025806], [2.191572, 5.590352, 12.39871], [0.733412, 8.030089, 11.785881], [2.191572, 1.66382, 10.964511], [0.733412, 4.103557, 10.351683], [2.191572, 6.605452, 9.724587], [0.733412, 9.026958, 8.893605], [2.191572, 2.624991, 8.173255], [0.733412, 5.096399, 7.675355], [2.191572, 7.466679, 7.002071], [0.733412, 3.125535, 5.756962], [3.649732, 8.955521, 17.629233], [5.107893, 2.656861, 18.177018], [3.649732, 5.007063, 18.882518], [5.107893, 7.455437, 19.694462], [3.649732, 1.166417, 20.348328], [5.107893, 3.591299, 20.96301], [3.649732, 6.002419, 21.722182], [5.107893, 8.431066, 22.413244], [3.649732, 1.262843, 0.337149], [5.107893, 3.69149, 1.02821], [3.649732, 6.10261, 1.787383], [5.107893, 8.527492, 2.402065], [3.649732, 2.238472, 3.055931], [5.107893, 4.686846, 3.867875], [3.649732, 7.037048, 4.573375], [5.107893, 0.738388, 5.12116], [5.107893, 6.568374, 16.993431], [3.649732, 2.22723, 15.748321], [5.107893, 4.59751, 15.075037], [3.649732, 7.068918, 14.577137], [5.107893, 0.666951, 13.856788], [3.649732, 3.088457, 13.025806], [5.107893, 5.590352, 12.39871], [3.649732, 8.030089, 11.785881], [5.107893, 1.66382, 10.964511], [3.649732, 4.103557, 10.351683], [5.107893, 6.605452, 9.724587], [3.649732, 9.026958, 8.893605], [5.107893, 2.624991, 8.173255], [3.649732, 5.096399, 7.675355], [5.107893, 7.466679, 7.002071], [3.649732, 3.125535, 5.756962], [6.566053, 8.955521, 17.629233], [8.024213, 2.656861, 18.177018], [6.566053, 5.007063, 18.882518], [8.024213, 7.455437, 19.694462], [6.566053, 1.166417, 20.348328], [8.024213, 3.591299, 20.96301], [6.566053, 6.002419, 21.722182], [8.024213, 8.431066, 22.413244], [6.566053, 1.262843, 0.337149], [8.024213, 3.69149, 1.02821], [6.566053, 6.10261, 1.787383], [8.024213, 8.527492, 2.402065], [6.566053, 2.238472, 3.055931], [8.024213, 4.686846, 3.867875], [6.566053, 7.037048, 4.573375], [8.024213, 0.738388, 5.12116], [8.024213, 6.568374, 16.993431], [6.566053, 2.22723, 15.748321], [8.024213, 4.59751, 15.075037], [6.566053, 7.068918, 14.577137], [8.024213, 0.666951, 13.856788], [6.566053, 3.088457, 13.025806], [8.024213, 5.590352, 12.39871], [6.566053, 8.030089, 11.785881], [8.024213, 1.66382, 10.964511], [6.566053, 4.103557, 10.351683], [8.024213, 6.605452, 9.724587], [6.566053, 9.026958, 8.893605], [8.024213, 2.624991, 8.173255], [6.566053, 5.096399, 7.675355], [8.024213, 7.466679, 7.002071], [6.566053, 3.125535, 5.756962]]}}, {"cell": "Σ9(221) tilt boundary with one P", "site": "interstitial, with like sites only 2.91 Å apart, 8 neighbours at 2.42–2.94 Å and the next at 3.66", "energy_from_the_grain_eV": -0.594, "k_mesh": [4, 4, 2], "energy_eV": -1264452.0213537149, "stress_GPa": [[0.6489, -0.0, -0.0], [-0.0, -0.37, 0.0392], [-0.0, 0.0392, -0.9874]], "total_site_moment_bohr_magnetons": 0.0, "start_made_by": "relaxation in the learned potential PET-OMat", "start_angstrom": {"symbols": ["Au", "Au", "Au", "Au", "Au", "Au", "Au", "Au", "Au", "Au", "Au", "Au", "Au", "Au", "Au", "Au", "Au", "Au", "Au", "Au", "Au", "Au", "Au", "Au", "Au", "Au", "Au", "Au", "Au", "Au", "Au", "Au", "Au", "Au", "Au", "Au", "Au", "Au", "Au", "Au", "Au", "Au", "Au", "Au", "Au", "Au", "Au", "Au", "Au", "Au", "Au", "Au", "Au", "Au", "Au", "Au", "Au", "Au", "Au", "Au", "Au", "Au", "Au", "Au", "Au", "Au", "Au", "Au", "Au", "Au", "Au", "Au", "Au", "Au", "Au", "Au", "Au", "Au", "Au", "Au", "Au", "Au", "Au", "Au", "Au", "Au", "Au", "Au", "Au", "Au", "Au", "Au", "Au", "Au", "Au", "Au", "P"], "cell": [[8.748961, 0.0, 0.0], [0.0, 8.748961, 0.0], [0.0, 0.874896, 22.723757]], "positions": [[0.733886, 8.930162, 17.657643], [2.173812, 2.660618, 18.204014], [0.733886, 5.002643, 18.9506], [2.192506, 7.450763, 19.734267], [0.733886, 1.16292, 20.369871], [2.187303, 3.578665, 21.015045], [0.733886, 6.00557, 21.759756], [2.191542, 8.433297, 22.437234], [0.733886, 1.254706, 0.364119], [2.190717, 3.686824, 1.059416], [0.733886, 6.100736, 1.803718], [2.191279, 8.525488, 2.42331], [0.733886, 2.236935, 3.07332], [2.191781, 4.690371, 3.882266], [0.733886, 7.043611, 4.571643], [2.192324, 0.746549, 5.132521], [2.17817, 6.516748, 17.033864], [0.733886, 2.181436, 15.757679], [2.166672, 4.579894, 15.098659], [0.733886, 7.093513, 14.609885], [2.177912, 0.691817, 13.794143], [0.733886, 3.100986, 13.023991], [2.190775, 5.624519, 12.411934], [0.733886, 8.03574, 11.75345], [2.189174, 1.69158, 10.940712], [0.733886, 4.143604, 10.370436], [2.186191, 6.609208, 9.702538], [0.733886, 9.040973, 8.880207], [2.189204, 2.642624, 8.175498], [0.733886, 5.099484, 7.668316], [2.186109, 7.469842, 6.993799], [0.733886, 3.130092, 5.762166], [3.585333, 8.951226, 17.6902], [5.108366, 2.683042, 18.211144], [3.627798, 4.977363, 18.978166], [5.108366, 7.450174, 19.736744], [3.649007, 1.167945, 20.363576], [5.108366, 3.572234, 21.029078], [3.651083, 5.998886, 21.766042], [5.108366, 8.433474, 22.436327], [3.648722, 1.248741, 0.364602], [5.108366, 3.68631, 1.065122], [3.648306, 6.101608, 1.801904], [5.108366, 8.521663, 2.421863], [3.649209, 2.23582, 3.070805], [5.108366, 4.691628, 3.879848], [3.648917, 7.041022, 4.574459], [5.108366, 0.746193, 5.125177], [5.108366, 6.358757, 17.101463], [3.613137, 2.283326, 15.759069], [5.108366, 4.583461, 15.020707], [3.578257, 7.02492, 14.535983], [5.108366, 0.827679, 13.616945], [3.612956, 3.171791, 12.990498], [5.108366, 5.63396, 12.363134], [3.63346, 8.044031, 11.716543], [5.108366, 1.699957, 10.927843], [3.646486, 4.137653, 10.319405], [5.108366, 6.619077, 9.687981], [3.646291, 9.043499, 8.857419], [5.108366, 2.639329, 8.174888], [3.649768, 5.109613, 7.646344], [5.108366, 7.473576, 6.987848], [3.651386, 3.126843, 5.759721], [6.6314, 8.951226, 17.6902], [8.042921, 2.660618, 18.204014], [6.588934, 4.977363, 18.978166], [8.024227, 7.450763, 19.734267], [6.567726, 1.167945, 20.363576], [8.02943, 3.578665, 21.015045], [6.56565, 5.998886, 21.766042], [8.025191, 8.433297, 22.437234], [6.568011, 1.248741, 0.364602], [8.026015, 3.686824, 1.059416], [6.568427, 6.101608, 1.801904], [8.025454, 8.525488, 2.42331], [6.567524, 2.23582, 3.070805], [8.024952, 4.690371, 3.882266], [6.567815, 7.041022, 4.574459], [8.024409, 0.746549, 5.132521], [8.038563, 6.516748, 17.033864], [6.603596, 2.283326, 15.759069], [8.050061, 4.579894, 15.098659], [6.638476, 7.02492, 14.535983], [8.038821, 0.691817, 13.794143], [6.603776, 3.171791, 12.990498], [8.025958, 5.624519, 12.411934], [6.583273, 8.044031, 11.716543], [8.027559, 1.69158, 10.940712], [6.570247, 4.137653, 10.319405], [8.030542, 6.609208, 9.702538], [6.570442, 9.043499, 8.857419], [8.027529, 2.642624, 8.175498], [6.566964, 5.109613, 7.646344], [8.030624, 7.469842, 6.993799], [6.565347, 3.126843, 5.759721], [5.108366, 8.568439, 15.813772]]}, "relaxed_by_dft_angstrom": {"symbols": ["Au", "Au", "Au", "Au", "Au", "Au", "Au", "Au", "Au", "Au", "Au", "Au", "Au", "Au", "Au", "Au", "Au", "Au", "Au", "Au", "Au", "Au", "Au", "Au", "Au", "Au", "Au", "Au", "Au", "Au", "Au", "Au", "Au", "Au", "Au", "Au", "Au", "Au", "Au", "Au", "Au", "Au", "Au", "Au", "Au", "Au", "Au", "Au", "Au", "Au", "Au", "Au", "Au", "Au", "Au", "Au", "Au", "Au", "Au", "Au", "Au", "Au", "Au", "Au", "Au", "Au", "Au", "Au", "Au", "Au", "Au", "Au", "Au", "Au", "Au", "Au", "Au", "Au", "Au", "Au", "Au", "Au", "Au", "Au", "Au", "Au", "Au", "Au", "Au", "Au", "Au", "Au", "Au", "Au", "Au", "Au", "P"], "cell": [[8.748961, 0.0, 0.0], [0.0, 8.748961, 0.0], [0.0, 0.874896, 22.723757]], "positions": [[0.733886, 8.938549, 17.669667], [2.172054, 2.66926, 18.219544], [0.733886, 5.008438, 18.950789], [2.193198, 7.447732, 19.734425], [0.733886, 1.156622, 20.38659], [2.186728, 3.575864, 21.018332], [0.733886, 6.005332, 21.761492], [2.193589, 8.43003, 22.442095], [0.733886, 1.255912, 0.370407], [2.188369, 3.688665, 1.058166], [0.733886, 6.10159, 1.806706], [2.189863, 8.525543, 2.423842], [0.733886, 2.234337, 3.074426], [2.191756, 4.68681, 3.880824], [0.733886, 7.035924, 4.575279], [2.193563, 0.741643, 5.132969], [2.177141, 6.525359, 17.026859], [0.733886, 2.184952, 15.763716], [2.159607, 4.581352, 15.083692], [0.733886, 7.092715, 14.594426], [2.179389, 0.694501, 13.802124], [0.733886, 3.091251, 13.017967], [2.187351, 5.62136, 12.392326], [0.733886, 8.043997, 11.754032], [2.194488, 1.690058, 10.933317], [0.733886, 4.134003, 10.362354], [2.188547, 6.613395, 9.701822], [0.733886, 9.039083, 8.883482], [2.186867, 2.640034, 8.167707], [0.733886, 5.096432, 7.664475], [2.185282, 7.468821, 6.99407], [0.733886, 3.121026, 5.757892], [3.577416, 8.967798, 17.700771], [5.108366, 2.69377, 18.215471], [3.62487, 4.983197, 18.98419], [5.108366, 7.450588, 19.731101], [3.650493, 1.165093, 20.376627], [5.108366, 3.571206, 21.028313], [3.651519, 5.99802, 21.76852], [5.108366, 8.429076, 22.439967], [3.648576, 1.254701, 0.370563], [5.108366, 3.689586, 1.064307], [3.648279, 6.101674, 1.806652], [5.108366, 8.524797, 2.415621], [3.649322, 2.237866, 3.07093], [5.108366, 4.691511, 3.880884], [3.647206, 7.039922, 4.572608], [5.108366, 0.741223, 5.120432], [5.108366, 6.351626, 17.103472], [3.605484, 2.295539, 15.773492], [5.108366, 4.5803, 15.011071], [3.559065, 7.009349, 14.529621], [5.108366, 0.853756, 13.631047], [3.610905, 3.168241, 12.987319], [5.108366, 5.637069, 12.353906], [3.640339, 8.051549, 11.730187], [5.108366, 1.700488, 10.91794], [3.647826, 4.136371, 10.314879], [5.108366, 6.627511, 9.684995], [3.649806, 9.043855, 8.851482], [5.108366, 2.641779, 8.167256], [3.64813, 5.106291, 7.646748], [5.108366, 7.468201, 6.981708], [3.651932, 3.122571, 5.75668], [6.639317, 8.967798, 17.700771], [8.044679, 2.66926, 18.219544], [6.591863, 4.983197, 18.98419], [8.023535, 7.447732, 19.734425], [6.56624, 1.165093, 20.376627], [8.030005, 3.575864, 21.018332], [6.565214, 5.99802, 21.76852], [8.023143, 8.43003, 22.442095], [6.568157, 1.254701, 0.370563], [8.028363, 3.688665, 1.058166], [6.568453, 6.101674, 1.806652], [8.02687, 8.525543, 2.423842], [6.567411, 2.237866, 3.07093], [8.024977, 4.68681, 3.880824], [6.569527, 7.039922, 4.572608], [8.023169, 0.741643, 5.132969], [8.039591, 6.525359, 17.026859], [6.611249, 2.295539, 15.773492], [8.057125, 4.581352, 15.083692], [6.657668, 7.009349, 14.529621], [8.037344, 0.694501, 13.802124], [6.605828, 3.168241, 12.987319], [8.029382, 5.62136, 12.392326], [6.576394, 8.051549, 11.730187], [8.022245, 1.690058, 10.933317], [6.568907, 4.136371, 10.314879], [8.028186, 6.613395, 9.701822], [6.566927, 9.043855, 8.851482], [8.029866, 2.640034, 8.167707], [6.568603, 5.106291, 7.646748], [8.031451, 7.468821, 6.99407], [6.564801, 3.122571, 5.75668], [5.108366, 8.520673, 15.796643]]}}, {"cell": "Σ9(221) tilt boundary with one P", "site": "in place of one Au, 0.6 Å from site 3, with like sites only 2.92 Å apart, 4 neighbours at 2.47–2.51 Å and the next at 2.92", "energy_from_the_grain_eV": -0.397, "k_mesh": [4, 4, 2], "energy_eV": -1251288.3699273078, "stress_GPa": [[1.5617, -0.019, 0.0237], [-0.019, 0.8194, 0.0907], [0.0237, 0.0907, 0.2089]], "total_site_moment_bohr_magnetons": 0.0, "start_made_by": "relaxation in the learned potential PET-OMat", "start_angstrom": {"symbols": ["Au", "Au", "Au", "Au", "Au", "Au", "Au", "Au", "Au", "Au", "Au", "Au", "Au", "Au", "Au", "Au", "Au", "Au", "Au", "Au", "Au", "Au", "Au", "Au", "Au", "Au", "Au", "Au", "Au", "Au", "Au", "Au", "Au", "Au", "Au", "Au", "Au", "Au", "Au", "Au", "Au", "Au", "Au", "Au", "Au", "Au", "Au", "Au", "Au", "Au", "Au", "Au", "Au", "Au", "Au", "Au", "Au", "Au", "Au", "Au", "Au", "Au", "Au", "Au", "Au", "Au", "Au", "Au", "Au", "Au", "Au", "Au", "Au", "Au", "Au", "Au", "Au", "Au", "Au", "Au", "Au", "Au", "P", "Au", "Au", "Au", "Au", "Au", "Au", "Au", "Au", "Au", "Au", "Au", "Au", "Au"], "cell": [[8.748961, 0.0, 0.0], [0.0, 8.748961, 0.0], [0.0, 0.874896, 22.723757]], "positions": [[0.697394, 8.905823, 17.561332], [2.159983, 2.613898, 18.184828], [0.713571, 4.957599, 18.907295], [2.16715, 7.437909, 19.697173], [0.712737, 1.121579, 20.324568], [2.173254, 3.553275, 20.978536], [0.71396, 5.97708, 21.719306], [2.177691, 8.409234, 22.409478], [0.724261, 1.230925, 0.339671], [2.182998, 3.672918, 1.03084], [0.728173, 6.090113, 1.782686], [2.189059, 8.512236, 2.406131], [0.732964, 2.227049, 3.061415], [2.193502, 4.684441, 3.866666], [0.735227, 7.034935, 4.577483], [2.195621, 0.739573, 5.124386], [2.197514, 6.543072, 17.033248], [0.689138, 2.26117, 15.756229], [2.151808, 4.611212, 15.063812], [0.789186, 7.288759, 14.642723], [2.209585, 0.758164, 13.838671], [0.753754, 3.08213, 12.988102], [2.226008, 5.644082, 12.387611], [0.735726, 8.061184, 11.801745], [2.212735, 1.690147, 10.921589], [0.743699, 4.142376, 10.362586], [2.201074, 6.631258, 9.725209], [0.734782, 9.026017, 8.896113], [2.198053, 2.628074, 8.16259], [0.741467, 5.099005, 7.685194], [2.193964, 7.463238, 7.001089], [0.73471, 3.131614, 5.758318], [3.626273, 8.939799, 17.601997], [5.090409, 2.605037, 18.19723], [3.62618, 4.96481, 18.907217], [5.086733, 7.433954, 19.696079], [3.631697, 1.137119, 20.342485], [5.092761, 3.555791, 20.983735], [3.635831, 5.979158, 21.726385], [5.097103, 8.407692, 22.413494], [3.641098, 1.237721, 0.344741], [5.103742, 3.67365, 1.033759], [3.646028, 6.089213, 1.78651], [5.105654, 8.512835, 2.410063], [3.650333, 2.229957, 3.060773], [5.112507, 4.684378, 3.86714], [3.655624, 7.034325, 4.578968], [5.113818, 0.738453, 5.128992], [5.077293, 6.527391, 17.023492], [3.638481, 2.265443, 15.768572], [5.049955, 4.623048, 15.068897], [3.653211, 7.146903, 14.607742], [5.102377, 0.744253, 13.828957], [3.659739, 3.134541, 13.003417], [5.123451, 5.637984, 12.430384], [3.661078, 8.072515, 11.785811], [5.120449, 1.687662, 10.942396], [3.67106, 4.138961, 10.343677], [5.124877, 6.621953, 9.73981], [3.662019, 9.030607, 8.871967], [5.120089, 2.637258, 8.181799], [3.660074, 5.103592, 7.672715], [5.124527, 7.462695, 7.007551], [3.657534, 3.129621, 5.757767], [6.559392, 8.9003, 17.579104], [7.998207, 2.592657, 18.193193], [6.538972, 4.950597, 18.907185], [8.003761, 7.41037, 19.645498], [6.549145, 1.119525, 20.335569], [8.007164, 3.543166, 20.981402], [6.557195, 5.978034, 21.719198], [8.013051, 8.403644, 22.395684], [6.557836, 1.23047, 0.345113], [8.017284, 3.669185, 1.031638], [6.564857, 6.090709, 1.783942], [8.022709, 8.513128, 2.408404], [6.567763, 2.227623, 3.065712], [8.026236, 4.68286, 3.864431], [6.573729, 7.03507, 4.578554], [8.028689, 0.734772, 5.13844], [7.980816, 6.42006, 16.969649], [6.542137, 2.275905, 15.764913], [8.471289, 5.054974, 14.994021], [6.506528, 7.163592, 14.628308], [7.997401, 0.755624, 13.847984], [6.561066, 3.137479, 13.067656], [8.044478, 5.571566, 12.581517], [6.586438, 8.044335, 11.809421], [8.023633, 1.689155, 10.9596], [6.58989, 4.143444, 10.398597], [8.036643, 6.588523, 9.805783], [6.581971, 9.0252, 8.900772], [8.033034, 2.629225, 8.183302], [6.579768, 5.095512, 7.700936], [8.030993, 7.454096, 7.025585], [6.571811, 3.132475, 5.765374]]}, "relaxed_by_dft_angstrom": {"symbols": ["Au", "Au", "Au", "Au", "Au", "Au", "Au", "Au", "Au", "Au", "Au", "Au", "Au", "Au", "Au", "Au", "Au", "Au", "Au", "Au", "Au", "Au", "Au", "Au", "Au", "Au", "Au", "Au", "Au", "Au", "Au", "Au", "Au", "Au", "Au", "Au", "Au", "Au", "Au", "Au", "Au", "Au", "Au", "Au", "Au", "Au", "Au", "Au", "Au", "Au", "Au", "Au", "Au", "Au", "Au", "Au", "Au", "Au", "Au", "Au", "Au", "Au", "Au", "Au", "Au", "Au", "Au", "Au", "Au", "Au", "Au", "Au", "Au", "Au", "Au", "Au", "Au", "Au", "Au", "Au", "Au", "Au", "P", "Au", "Au", "Au", "Au", "Au", "Au", "Au", "Au", "Au", "Au", "Au", "Au", "Au"], "cell": [[8.748961, 0.0, 0.0], [0.0, 8.748961, 0.0], [0.0, 0.874896, 22.723757]], "positions": [[0.697308, 8.902735, 17.581367], [2.166779, 2.605438, 18.196681], [0.719317, 4.96009, 18.894294], [2.1694, 7.430874, 19.696571], [0.712255, 1.120771, 20.334856], [2.173368, 3.556154, 20.977272], [0.715067, 5.976638, 21.720513], [2.179537, 8.403918, 22.412002], [0.723964, 1.237365, 0.336695], [2.18395, 3.678032, 1.030099], [0.729503, 6.092102, 1.786739], [2.187868, 8.513752, 2.401105], [0.731785, 2.228786, 3.057153], [2.193585, 4.679654, 3.872277], [0.734223, 7.02985, 4.577452], [2.194835, 0.731598, 5.119124], [2.207559, 6.541961, 17.02917], [0.694946, 2.245283, 15.764786], [2.146825, 4.613978, 15.055841], [0.782253, 7.294135, 14.651675], [2.208939, 0.763366, 13.834875], [0.752892, 3.088704, 13.0052], [2.232548, 5.645543, 12.379308], [0.733828, 8.052548, 11.809621], [2.209766, 1.691305, 10.933064], [0.74467, 4.138057, 10.367828], [2.198773, 6.629033, 9.721847], [0.735493, 9.027221, 8.904231], [2.197363, 2.62532, 8.164492], [0.739311, 5.095259, 7.68576], [2.193101, 7.468159, 7.002441], [0.733499, 3.122931, 5.758312], [3.636822, 8.935411, 17.608765], [5.091532, 2.593738, 18.215605], [3.63354, 4.960517, 18.905229], [5.090749, 7.43114, 19.693491], [3.63042, 1.128358, 20.355031], [5.091034, 3.556413, 20.985569], [3.636577, 5.97868, 21.726946], [5.095209, 8.403589, 22.417073], [3.639795, 1.241675, 0.346221], [5.100641, 3.677978, 1.035084], [3.645573, 6.090436, 1.79817], [5.104729, 8.515573, 2.406721], [3.64782, 2.227712, 3.061347], [5.112608, 4.68161, 3.874045], [3.656509, 7.028332, 4.583713], [5.115934, 0.731847, 5.128553], [5.085264, 6.520506, 17.016582], [3.637515, 2.26686, 15.779462], [5.032395, 4.628958, 15.049529], [3.649226, 7.160858, 14.605468], [5.102096, 0.754657, 13.830776], [3.662503, 3.136782, 13.001069], [5.124226, 5.643024, 12.41506], [3.661509, 8.075051, 11.782668], [5.12452, 1.689256, 10.942577], [3.672383, 4.134436, 10.339858], [5.121113, 6.619728, 9.734229], [3.661022, 9.031552, 8.881616], [5.120517, 2.632599, 8.175558], [3.656854, 5.100854, 7.669574], [5.122439, 7.464576, 7.00938], [3.658151, 3.115281, 5.759321], [6.565397, 8.905807, 17.582567], [8.002313, 2.602475, 18.192956], [6.542205, 4.950964, 18.905296], [8.00558, 7.402974, 19.644963], [6.549965, 1.117327, 20.344949], [8.008558, 3.549082, 20.976823], [6.55492, 5.978893, 21.721099], [8.012558, 8.39951, 22.394843], [6.555125, 1.236819, 0.341813], [8.016105, 3.674635, 1.027884], [6.562934, 6.092963, 1.787532], [8.021796, 8.517792, 2.395859], [6.564782, 2.229233, 3.061865], [8.02686, 4.680554, 3.861165], [6.574022, 7.032307, 4.577622], [8.029349, 0.727308, 5.127531], [7.978996, 6.431632, 16.959749], [6.539378, 2.293872, 15.774197], [8.459185, 5.043345, 14.972496], [6.496503, 7.170117, 14.622173], [7.988652, 0.759111, 13.851781], [6.562844, 3.145745, 13.072045], [8.045148, 5.588689, 12.56075], [6.587453, 8.050189, 11.805377], [8.030591, 1.695441, 10.965407], [6.590392, 4.136064, 10.395223], [8.03559, 6.590524, 9.79793], [6.582484, 9.024114, 8.905534], [8.033538, 2.62677, 8.181151], [6.579456, 5.094078, 7.697312], [8.031676, 7.459466, 7.02201], [6.576556, 3.125343, 5.762789]]}}, {"cell": "Σ9(221) tilt boundary with one P", "site": "in place of one Au, 0.7 Å from site 1, with like sites only 2.92 Å apart, 6 neighbours at 2.42–2.86 Å and the next at 3.25", "energy_from_the_grain_eV": -0.391, "k_mesh": [4, 4, 2], "energy_eV": -1251288.3641906972, "stress_GPa": [[1.5232, -0.0993, -0.0407], [-0.0993, 0.8385, -0.0041], [-0.0407, -0.0041, 0.2247]], "total_site_moment_bohr_magnetons": 0.0, "start_made_by": "relaxation in the learned potential PET-OMat", "start_angstrom": {"symbols": ["Au", "Au", "Au", "Au", "Au", "Au", "Au", "Au", "Au", "Au", "Au", "Au", "Au", "Au", "Au", "Au", "P", "Au", "Au", "Au", "Au", "Au", "Au", "Au", "Au", "Au", "Au", "Au", "Au", "Au", "Au", "Au", "Au", "Au", "Au", "Au", "Au", "Au", "Au", "Au", "Au", "Au", "Au", "Au", "Au", "Au", "Au", "Au", "Au", "Au", "Au", "Au", "Au", "Au", "Au", "Au", "Au", "Au", "Au", "Au", "Au", "Au", "Au", "Au", "Au", "Au", "Au", "Au", "Au", "Au", "Au", "Au", "Au", "Au", "Au", "Au", "Au", "Au", "Au", "Au", "Au", "Au", "Au", "Au", "Au", "Au", "Au", "Au", "Au", "Au", "Au", "Au", "Au", "Au", "Au", "Au"], "cell": [[8.748961, 0.0, 0.0], [0.0, 8.748961, 0.0], [0.0, 0.874896, 22.723757]], "positions": [[1.529184, 8.370366, 16.797854], [2.161875, 2.369187, 18.226104], [0.719781, 4.886615, 18.998575], [2.239783, 7.585913, 19.588724], [0.726668, 1.137086, 20.320802], [2.212276, 3.556379, 20.984051], [0.758951, 6.027957, 21.713324], [2.196157, 8.443682, 22.394357], [0.734042, 1.26059, 0.374116], [2.184568, 3.710712, 1.025456], [0.723896, 6.118243, 1.782518], [2.181596, 8.535599, 2.413293], [0.721511, 2.265187, 3.075678], [2.172449, 4.71441, 3.873057], [0.712616, 7.06288, 4.579191], [2.169384, 0.76731, 5.129566], [1.923774, 5.987077, 17.216958], [0.676134, 2.09809, 15.843946], [2.149906, 4.693268, 15.201609], [0.638938, 7.065591, 14.434372], [2.161438, 0.674488, 13.887405], [0.73674, 3.112691, 13.077268], [2.17452, 5.610835, 12.445739], [0.710942, 8.078281, 11.740411], [2.171038, 1.708867, 10.997055], [0.71121, 4.13614, 10.366444], [2.17294, 6.625086, 9.739451], [0.71195, 9.062131, 8.901649], [2.168863, 2.662938, 8.195284], [0.712358, 5.129381, 7.680932], [2.17002, 7.498929, 7.012508], [0.711147, 3.155729, 5.772165], [4.055798, 9.005525, 17.612512], [5.148034, 2.787799, 18.17636], [3.624398, 5.083433, 18.810013], [5.180586, 7.474811, 19.711821], [3.697548, 1.182055, 20.346291], [5.082999, 3.634305, 20.953346], [3.635187, 6.029299, 21.682504], [5.113532, 8.450396, 22.414824], [3.645182, 1.269486, 0.352188], [5.089515, 3.703688, 1.028376], [3.636813, 6.118727, 1.773848], [5.094612, 8.545189, 2.413439], [3.631947, 2.263129, 3.067674], [5.085911, 4.712236, 3.864321], [3.629438, 7.061977, 4.579656], [5.083401, 0.766042, 5.133633], [5.252496, 6.552982, 17.007339], [3.589888, 2.274409, 15.786489], [5.09414, 4.602577, 15.096187], [3.65663, 7.118055, 14.663083], [5.061285, 0.701911, 13.860953], [3.598985, 3.15118, 13.08592], [5.076161, 5.632245, 12.434447], [3.611193, 8.056993, 11.807972], [5.066184, 1.695834, 10.986386], [3.623866, 4.142956, 10.382288], [5.079504, 6.639732, 9.746612], [3.622892, 9.063188, 8.906245], [5.085229, 2.663967, 8.198465], [3.629317, 5.128202, 7.690912], [5.08428, 7.497028, 7.016496], [3.626851, 3.157259, 5.771892], [6.867913, 8.905557, 17.590122], [8.041235, 2.593715, 18.222762], [6.596617, 5.047706, 18.969217], [8.106128, 7.469174, 19.693905], [6.579322, 1.181829, 20.319087], [8.029441, 3.570648, 21.030309], [6.577023, 6.01516, 21.755924], [8.032207, 8.4583, 22.413867], [6.551054, 1.2751, 0.340274], [8.0204, 3.705572, 1.049595], [6.555313, 6.123656, 1.784724], [8.00798, 8.5412, 2.417835], [6.546708, 2.258175, 3.067358], [8.002285, 4.713336, 3.875407], [6.541527, 7.059984, 4.58267], [8.000405, 0.768277, 5.128885], [8.115954, 6.463019, 16.998313], [6.518837, 2.204805, 15.785565], [8.001794, 4.517745, 15.054249], [6.547605, 7.083839, 14.58766], [7.973807, 0.71188, 13.830807], [6.519448, 3.096261, 13.03014], [7.990581, 5.6006, 12.396079], [6.537559, 8.059667, 11.788882], [8.000345, 1.709919, 10.974323], [6.536607, 4.140016, 10.371021], [7.996952, 6.629033, 9.723685], [6.540031, 9.060319, 8.9073], [7.999199, 2.655235, 8.182768], [6.542277, 5.127653, 7.685679], [8.001645, 7.499395, 7.008723], [6.537987, 3.156683, 5.768131]]}, "relaxed_by_dft_angstrom": {"symbols": ["Au", "Au", "Au", "Au", "Au", "Au", "Au", "Au", "Au", "Au", "Au", "Au", "Au", "Au", "Au", "Au", "P", "Au", "Au", "Au", "Au", "Au", "Au", "Au", "Au", "Au", "Au", "Au", "Au", "Au", "Au", "Au", "Au", "Au", "Au", "Au", "Au", "Au", "Au", "Au", "Au", "Au", "Au", "Au", "Au", "Au", "Au", "Au", "Au", "Au", "Au", "Au", "Au", "Au", "Au", "Au", "Au", "Au", "Au", "Au", "Au", "Au", "Au", "Au", "Au", "Au", "Au", "Au", "Au", "Au", "Au", "Au", "Au", "Au", "Au", "Au", "Au", "Au", "Au", "Au", "Au", "Au", "Au", "Au", "Au", "Au", "Au", "Au", "Au", "Au", "Au", "Au", "Au", "Au", "Au", "Au"], "cell": [[8.748961, 0.0, 0.0], [0.0, 8.748961, 0.0], [0.0, 0.874896, 22.723757]], "positions": [[1.522088, 8.397343, 16.814847], [2.167238, 2.388428, 18.244734], [0.711742, 4.88304, 18.990948], [2.22899, 7.585617, 19.580297], [0.722307, 1.137441, 20.333787], [2.217341, 3.563655, 20.979605], [0.762152, 6.025222, 21.709197], [2.194516, 8.434724, 22.390978], [0.736197, 1.269079, 0.368783], [2.187852, 3.717573, 1.025694], [0.724911, 6.123675, 1.790178], [2.182245, 8.541774, 2.398113], [0.724691, 2.270809, 3.070586], [2.174193, 4.715718, 3.876216], [0.713659, 7.067123, 4.573909], [2.169929, 0.762012, 5.118242], [1.914811, 6.008032, 17.215681], [0.682235, 2.121414, 15.858585], [2.154641, 4.696254, 15.196181], [0.634222, 7.074123, 14.426185], [2.166846, 0.668871, 13.896989], [0.734956, 3.106435, 13.080929], [2.16986, 5.604306, 12.432231], [0.708232, 8.075336, 11.7475], [2.168616, 1.701865, 10.997561], [0.709435, 4.135403, 10.366092], [2.169873, 6.62261, 9.73162], [0.713205, 9.058383, 8.903641], [2.16954, 2.657793, 8.194249], [0.710005, 5.12602, 7.681174], [2.169992, 7.49542, 7.007183], [0.712803, 3.147725, 5.773282], [4.06038, 9.009768, 17.635098], [5.143922, 2.788457, 18.192259], [3.627929, 5.09007, 18.793545], [5.170401, 7.459428, 19.715808], [3.693659, 1.17225, 20.365589], [5.085692, 3.624039, 20.952486], [3.636176, 6.022042, 21.685309], [5.112098, 8.433228, 22.421895], [3.649286, 1.273118, 0.353819], [5.092191, 3.709127, 1.028617], [3.638424, 6.120848, 1.784891], [5.097623, 8.546133, 2.408807], [3.633135, 2.26468, 3.06399], [5.087995, 4.708205, 3.869408], [3.630191, 7.061866, 4.577199], [5.085141, 0.761944, 5.126202], [5.258373, 6.571836, 16.995487], [3.592896, 2.270789, 15.801513], [5.09087, 4.603282, 15.094447], [3.67571, 7.098222, 14.626073], [5.062305, 0.705888, 13.870051], [3.595465, 3.140294, 13.08673], [5.073309, 5.620576, 12.416848], [3.608825, 8.052357, 11.805704], [5.065469, 1.694974, 10.983951], [3.620452, 4.133467, 10.374609], [5.07781, 6.638946, 9.737501], [3.621968, 9.056917, 8.906281], [5.085617, 2.65536, 8.191456], [3.629676, 5.124114, 7.68587], [5.084375, 7.499545, 7.011365], [3.628127, 3.149044, 5.76971], [6.872396, 8.91581, 17.601795], [8.034342, 2.58938, 18.239523], [6.590781, 5.051336, 18.970336], [8.096717, 7.467821, 19.697874], [6.576849, 1.166163, 20.342553], [8.029224, 3.572972, 21.029335], [6.577738, 6.008766, 21.761517], [8.031622, 8.44398, 22.419231], [6.553623, 1.276642, 0.343242], [8.027143, 3.715104, 1.049383], [6.558188, 6.123445, 1.799124], [8.006342, 8.548982, 2.407574], [6.54847, 2.261889, 3.060038], [8.005932, 4.712716, 3.883318], [6.542978, 7.056239, 4.586463], [8.004553, 0.764101, 5.117871], [8.114212, 6.476922, 16.994724], [6.522632, 2.215013, 15.797161], [8.006916, 4.531986, 15.047874], [6.549257, 7.085082, 14.570581], [7.975852, 0.724344, 13.838064], [6.516665, 3.099411, 13.035175], [7.985386, 5.601448, 12.386106], [6.532046, 8.065438, 11.789088], [8.000655, 1.709361, 10.975157], [6.533855, 4.135362, 10.36537], [7.992878, 6.630558, 9.719477], [6.540761, 9.056518, 8.913298], [7.997347, 2.654139, 8.185986], [6.540621, 5.12662, 7.679893], [8.003427, 7.504075, 7.005836], [6.542422, 3.146056, 5.766939]]}}, {"cell": "clean Σ11(113) tilt boundary", "k_mesh": [4, 4, 2], "energy_eV": -1263695.1050534805, "stress_GPa": [[1.6013, 0.0228, -0.0602], [0.0228, 1.009, -0.0839], [-0.0602, -0.0839, 0.1366]], "total_site_moment_bohr_magnetons": 0.0, "start_made_by": "relaxation in the learned potential PET-OMat", "start_angstrom": {"symbols": ["Au", "Au", "Au", "Au", "Au", "Au", "Au", "Au", "Au", "Au", "Au", "Au", "Au", "Au", "Au", "Au", "Au", "Au", "Au", "Au", "Au", "Au", "Au", "Au", "Au", "Au", "Au", "Au", "Au", "Au", "Au", "Au", "Au", "Au", "Au", "Au", "Au", "Au", "Au", "Au", "Au", "Au", "Au", "Au", "Au", "Au", "Au", "Au", "Au", "Au", "Au", "Au", "Au", "Au", "Au", "Au", "Au", "Au", "Au", "Au", "Au", "Au", "Au", "Au", "Au", "Au", "Au", "Au", "Au", "Au", "Au", "Au", "Au", "Au", "Au", "Au", "Au", "Au", "Au", "Au", "Au", "Au", "Au", "Au", "Au", "Au", "Au", "Au", "Au", "Au", "Au", "Au", "Au", "Au", "Au", "Au"], "cell": [[8.748961, 0.0, -0.0], [0.0, 9.672341, 0.0], [-1.45816, 0.322411, 20.203903]], "positions": [[1.474496, 0.889188, 15.903014], [1.472455, 3.501271, 17.052538], [0.012107, 1.27836, 18.371809], [0.009896, 3.880504, 19.562474], [2.925532, 1.340649, 0.649553], [2.923322, 3.942793, 1.840217], [1.462973, 1.719882, 3.159488], [1.460933, 4.331966, 4.309012], [0.013176, 3.117841, 14.535569], [1.46879, 0.89803, 13.159774], [1.469209, 3.515287, 12.022887], [0.009664, 1.307419, 10.686783], [2.925765, 3.913735, 9.525243], [1.46622, 1.705866, 8.18914], [1.466639, 4.323123, 7.052253], [2.922253, 2.103312, 5.676458], [2.932656, 5.725358, 15.903014], [2.930615, 8.337442, 17.052538], [1.470267, 6.114531, 18.371809], [1.468057, 8.716675, 19.562474], [4.383692, 6.17682, 0.649553], [4.381482, 8.778964, 1.840217], [2.921134, 6.556053, 3.159488], [2.919093, 9.168136, 4.309012], [1.471336, 7.954012, 14.535569], [2.92695, 5.734201, 13.159774], [2.927369, 8.351458, 12.022887], [1.467824, 6.143589, 10.686783], [4.383925, 8.749905, 9.525243], [2.92438, 6.542037, 8.18914], [2.924799, 9.159294, 7.052253], [4.380413, 6.939483, 5.676458], [4.390816, 0.889188, 15.903014], [4.388776, 3.501271, 17.052538], [2.928428, 1.27836, 18.371809], [2.926217, 3.880504, 19.562474], [5.841853, 1.340649, 0.649553], [5.839642, 3.942793, 1.840217], [4.379294, 1.719882, 3.159488], [4.377253, 4.331966, 4.309012], [2.929496, 3.117841, 14.535569], [4.38511, 0.89803, 13.159774], [4.385529, 3.515287, 12.022887], [2.925984, 1.307419, 10.686783], [5.842086, 3.913735, 9.525243], [4.382541, 1.705866, 8.18914], [4.382959, 4.323123, 7.052253], [5.838574, 2.103312, 5.676458], [5.848977, 5.725358, 15.903014], [5.846936, 8.337442, 17.052538], [4.386588, 6.114531, 18.371809], [4.384377, 8.716675, 19.562474], [7.300013, 6.17682, 0.649553], [7.297802, 8.778964, 1.840217], [5.837454, 6.556053, 3.159488], [5.835413, 9.168136, 4.309012], [4.387656, 7.954012, 14.535569], [5.84327, 5.734201, 13.159774], [5.843689, 8.351458, 12.022887], [4.384144, 6.143589, 10.686783], [7.300246, 8.749905, 9.525243], [5.840701, 6.542037, 8.18914], [5.84112, 9.159294, 7.052253], [7.296734, 6.939483, 5.676458], [7.307137, 0.889188, 15.903014], [7.305096, 3.501271, 17.052538], [5.844748, 1.27836, 18.371809], [5.842537, 3.880504, 19.562474], [0.009212, 1.340649, 0.649553], [0.007001, 3.942793, 1.840217], [7.295614, 1.719882, 3.159488], [7.293574, 4.331966, 4.309012], [5.845817, 3.117841, 14.535569], [7.301431, 0.89803, 13.159774], [7.30185, 3.515287, 12.022887], [5.842305, 1.307419, 10.686783], [0.009445, 3.913735, 9.525243], [7.298861, 1.705866, 8.18914], [7.29928, 4.323123, 7.052253], [0.005933, 2.103312, 5.676458], [0.016336, 5.725358, 15.903014], [0.014295, 8.337442, 17.052538], [7.302908, 6.114531, 18.371809], [7.300698, 8.716675, 19.562474], [1.467372, 6.17682, 0.649553], [1.465161, 8.778964, 1.840217], [0.004813, 6.556053, 3.159488], [0.002772, 9.168136, 4.309012], [7.303977, 7.954012, 14.535569], [0.010629, 5.734201, 13.159774], [0.011048, 8.351458, 12.022887], [7.300465, 6.143589, 10.686783], [1.467605, 8.749905, 9.525243], [0.00806, 6.542037, 8.18914], [0.008479, 9.159294, 7.052253], [1.464093, 6.939483, 5.676458]]}, "relaxed_by_dft_angstrom": {"symbols": ["Au", "Au", "Au", "Au", "Au", "Au", "Au", "Au", "Au", "Au", "Au", "Au", "Au", "Au", "Au", "Au", "Au", "Au", "Au", "Au", "Au", "Au", "Au", "Au", "Au", "Au", "Au", "Au", "Au", "Au", "Au", "Au", "Au", "Au", "Au", "Au", "Au", "Au", "Au", "Au", "Au", "Au", "Au", "Au", "Au", "Au", "Au", "Au", "Au", "Au", "Au", "Au", "Au", "Au", "Au", "Au", "Au", "Au", "Au", "Au", "Au", "Au", "Au", "Au", "Au", "Au", "Au", "Au", "Au", "Au", "Au", "Au", "Au", "Au", "Au", "Au", "Au", "Au", "Au", "Au", "Au", "Au", "Au", "Au", "Au", "Au", "Au", "Au", "Au", "Au", "Au", "Au", "Au", "Au", "Au", "Au"], "cell": [[8.748961, 0.0, 0.0], [0.0, 9.672341, 0.0], [-1.45816, 0.322411, 20.203903]], "positions": [[1.462733, 0.82337, 15.901835], [1.465332, 3.448402, 17.048125], [0.008065, 1.247848, 18.374719], [0.009498, 3.867455, 19.557189], [2.92593, 1.353698, 0.654838], [2.927363, 3.973306, 1.837307], [1.470097, 1.772751, 3.163901], [1.472696, 4.397784, 4.310191], [0.010022, 3.039723, 14.536268], [1.473554, 0.843399, 13.15572], [1.470501, 3.47619, 12.028495], [0.010741, 1.298794, 10.679949], [2.924688, 3.92236, 9.532078], [1.464928, 1.744964, 8.183531], [1.461875, 4.377754, 7.056307], [2.925407, 2.181431, 5.675758], [2.920893, 5.65954, 15.901835], [2.923492, 8.284573, 17.048125], [1.466226, 6.084018, 18.374719], [1.467659, 8.703626, 19.557189], [4.384091, 6.189869, 0.654838], [4.385524, 8.809476, 1.837307], [2.928257, 6.608922, 3.163901], [2.930856, 9.233954, 4.310191], [1.468182, 7.875893, 14.536268], [2.931714, 5.67957, 13.15572], [2.928662, 8.31236, 12.028495], [1.468901, 6.134964, 10.679949], [4.382848, 8.75853, 9.532078], [2.923088, 6.581134, 8.183531], [2.920035, 9.213925, 7.056307], [4.383567, 7.017601, 5.675758], [4.379053, 0.82337, 15.901835], [4.381652, 3.448402, 17.048125], [2.924386, 1.247848, 18.374719], [2.925819, 3.867455, 19.557189], [5.842251, 1.353698, 0.654838], [5.843684, 3.973306, 1.837307], [4.386417, 1.772751, 3.163901], [4.389017, 4.397784, 4.310191], [2.926343, 3.039723, 14.536268], [4.389874, 0.843399, 13.15572], [4.386822, 3.47619, 12.028495], [2.927061, 1.298794, 10.679949], [5.841008, 3.92236, 9.532078], [4.381248, 1.744964, 8.183531], [4.378195, 4.377754, 7.056307], [5.841727, 2.181431, 5.675758], [5.837213, 5.65954, 15.901835], [5.839812, 8.284573, 17.048125], [4.382546, 6.084018, 18.374719], [4.383979, 8.703626, 19.557189], [7.300411, 6.189869, 0.654838], [7.301844, 8.809476, 1.837307], [5.844578, 6.608922, 3.163901], [5.847177, 9.233954, 4.310191], [4.384503, 7.875893, 14.536268], [5.848035, 5.67957, 13.15572], [5.844982, 8.31236, 12.028495], [4.385221, 6.134964, 10.679949], [7.299168, 8.75853, 9.532078], [5.839408, 6.581134, 8.183531], [5.836355, 9.213925, 7.056307], [7.299887, 7.017601, 5.675758], [7.295373, 0.82337, 15.901835], [7.297973, 3.448402, 17.048125], [5.840706, 1.247848, 18.374719], [5.842139, 3.867455, 19.557189], [0.00961, 1.353698, 0.654838], [0.011043, 3.973306, 1.837307], [7.302738, 1.772751, 3.163901], [7.305337, 4.397784, 4.310191], [5.842663, 3.039723, 14.536268], [7.306195, 0.843399, 13.15572], [7.303142, 3.47619, 12.028495], [5.843382, 1.298794, 10.679949], [0.008368, 3.92236, 9.532078], [7.297568, 1.744964, 8.183531], [7.294516, 4.377754, 7.056307], [0.009086, 2.181431, 5.675758], [0.004572, 5.65954, 15.901835], [0.007172, 8.284573, 17.048125], [7.298866, 6.084018, 18.374719], [7.300299, 8.703626, 19.557189], [1.46777, 6.189869, 0.654838], [1.469203, 8.809476, 1.837307], [0.011937, 6.608922, 3.163901], [0.014536, 9.233954, 4.310191], [7.300823, 7.875893, 14.536268], [0.015394, 5.67957, 13.15572], [0.012341, 8.31236, 12.028495], [7.301542, 6.134964, 10.679949], [1.466528, 8.75853, 9.532078], [0.006767, 6.581134, 8.183531], [0.003715, 9.213925, 7.056307], [1.467247, 7.017601, 5.675758]]}}, {"cell": "Σ11(113) tilt boundary with one P", "site": "in place of one Au, 0.8 Å from site 1, with like sites only 2.75 Å apart, 5 neighbours at 2.46–2.59 Å and the next at 3.21", "energy_from_the_grain_eV": -0.365, "k_mesh": [4, 4, 2], "energy_eV": -1251289.7950886395, "stress_GPa": [[1.3055, -0.0154, 0.038], [-0.0154, 0.8018, -0.0264], [0.038, -0.0264, 0.0601]], "total_site_moment_bohr_magnetons": 0.0, "start_made_by": "relaxation in the learned potential PET-OMat", "start_angstrom": {"symbols": ["Au", "Au", "Au", "Au", "Au", "Au", "Au", "Au", "Au", "Au", "Au", "Au", "Au", "Au", "Au", "Au", "Au", "Au", "Au", "Au", "Au", "Au", "Au", "Au", "Au", "Au", "Au", "Au", "Au", "Au", "Au", "Au", "Au", "Au", "Au", "Au", "Au", "Au", "Au", "Au", "Au", "Au", "Au", "Au", "Au", "Au", "P", "Au", "Au", "Au", "Au", "Au", "Au", "Au", "Au", "Au", "Au", "Au", "Au", "Au", "Au", "Au", "Au", "Au", "Au", "Au", "Au", "Au", "Au", "Au", "Au", "Au", "Au", "Au", "Au", "Au", "Au", "Au", "Au", "Au", "Au", "Au", "Au", "Au", "Au", "Au", "Au", "Au", "Au", "Au", "Au", "Au", "Au", "Au", "Au", "Au"], "cell": [[8.748961, 0.0, 0.0], [0.0, 9.672341, 0.0], [-1.45816, 0.322411, 20.203903]], "positions": [[1.461298, 0.784488, 15.90491], [1.475425, 3.413554, 17.058724], [0.015841, 1.229956, 18.375537], [0.029605, 3.858263, 19.579715], [2.934851, 1.367018, 0.664574], [2.960035, 3.999482, 1.901456], [1.473156, 1.805599, 3.160934], [1.498025, 4.428999, 4.328705], [0.011496, 2.989632, 14.554543], [1.486809, 0.804809, 13.156022], [1.462901, 3.434205, 12.031682], [0.020406, 1.267314, 10.684811], [2.905241, 3.891611, 9.452914], [1.454657, 1.750177, 8.192652], [1.245427, 4.367726, 7.053463], [2.888547, 2.205446, 5.710961], [2.931989, 5.618846, 15.913134], [2.925206, 8.250168, 17.052987], [1.477535, 6.058123, 18.387353], [1.476052, 8.693982, 19.555755], [4.397384, 6.189721, 0.665126], [4.391422, 8.830774, 1.827399], [2.9507, 6.626544, 3.160517], [2.932002, 9.287743, 4.294603], [1.468504, 7.836083, 14.547047], [2.91199, 5.641275, 13.166661], [2.932147, 8.273881, 12.03241], [1.466529, 6.078386, 10.68323], [4.371514, 8.744575, 9.543397], [2.893291, 6.490074, 8.137856], [2.913416, 9.238379, 7.074473], [4.409211, 7.23285, 5.60264], [4.374722, 0.785819, 15.904104], [4.388098, 3.413012, 17.059188], [2.928947, 1.232154, 18.380706], [2.935086, 3.858939, 19.585212], [5.845367, 1.362894, 0.660268], [5.837843, 3.994594, 1.895602], [4.380549, 1.84412, 3.181942], [4.402631, 4.416089, 4.523587], [2.930257, 3.001913, 14.538848], [4.396767, 0.802765, 13.156202], [4.366642, 3.440997, 12.029261], [2.936233, 1.28872, 10.669031], [5.791141, 3.894135, 9.565581], [4.367873, 1.825132, 8.14879], [4.582198, 5.101696, 6.892715], [5.842798, 2.16238, 5.665768], [5.847685, 5.616645, 15.914779], [5.841021, 8.24874, 17.051913], [4.390563, 6.057557, 18.385688], [4.389856, 8.692881, 19.553308], [7.310254, 6.18257, 0.658055], [7.318224, 8.819725, 1.815783], [5.86637, 6.6163, 3.157004], [5.865704, 9.292285, 4.25894], [4.383026, 7.836293, 14.541995], [5.826569, 5.638226, 13.169206], [5.845561, 8.271163, 12.033392], [4.360747, 6.092388, 10.68429], [7.321206, 8.77137, 9.560686], [5.90194, 6.721311, 8.254692], [5.83963, 9.309201, 7.054531], [7.343704, 7.113906, 5.655639], [7.291209, 0.783085, 15.903474], [7.304958, 3.411496, 17.063095], [5.843898, 1.227654, 18.374442], [5.842637, 3.854251, 19.575335], [0.019558, 1.361038, 0.641535], [0.026048, 3.9891, 1.840117], [7.313367, 1.809056, 3.137478], [7.354241, 4.428419, 4.320547], [5.842398, 2.996573, 14.54271], [7.314253, 0.79517, 13.156262], [7.301453, 3.434776, 12.057021], [5.837056, 1.270739, 10.683615], [-0.039332, 3.911965, 9.550866], [7.286456, 1.792329, 8.197365], [7.055392, 4.434457, 7.056018], [-0.018286, 2.206896, 5.674658], [0.014441, 5.616859, 15.917017], [0.008188, 8.248828, 17.053521], [7.30849, 6.052265, 18.386876], [7.310174, 8.688458, 19.551388], [1.483152, 6.187275, 0.662372], [1.47863, 8.826982, 1.827977], [0.033958, 6.640537, 3.155629], [0.025452, 9.286724, 4.30505], [7.299164, 7.829443, 14.54362], [0.00593, 5.634389, 13.172672], [0.027479, 8.267817, 12.042738], [7.295176, 6.102866, 10.716584], [1.496599, 8.716953, 9.537044], [0.012827, 6.607545, 8.199698], [0.000371, 9.251715, 7.070808], [1.459127, 7.064345, 5.66564]]}, "relaxed_by_dft_angstrom": {"symbols": ["Au", "Au", "Au", "Au", "Au", "Au", "Au", "Au", "Au", "Au", "Au", "Au", "Au", "Au", "Au", "Au", "Au", "Au", "Au", "Au", "Au", "Au", "Au", "Au", "Au", "Au", "Au", "Au", "Au", "Au", "Au", "Au", "Au", "Au", "Au", "Au", "Au", "Au", "Au", "Au", "Au", "Au", "Au", "Au", "Au", "Au", "P", "Au", "Au", "Au", "Au", "Au", "Au", "Au", "Au", "Au", "Au", "Au", "Au", "Au", "Au", "Au", "Au", "Au", "Au", "Au", "Au", "Au", "Au", "Au", "Au", "Au", "Au", "Au", "Au", "Au", "Au", "Au", "Au", "Au", "Au", "Au", "Au", "Au", "Au", "Au", "Au", "Au", "Au", "Au", "Au", "Au", "Au", "Au", "Au", "Au"], "cell": [[8.748961, 0.0, 0.0], [0.0, 9.672341, 0.0], [-1.45816, 0.322411, 20.203903]], "positions": [[1.467326, 0.786218, 15.904738], [1.475931, 3.412557, 17.059529], [0.014416, 1.229918, 18.381509], [0.028183, 3.862294, 19.575176], [2.934772, 1.369054, 0.664664], [2.95287, 3.997579, 1.892803], [1.472018, 1.815137, 3.166978], [1.497426, 4.433385, 4.337947], [0.009564, 3.000202, 14.552809], [1.478612, 0.819697, 13.154004], [1.460723, 3.454062, 12.032879], [0.01376, 1.289213, 10.686015], [2.909474, 3.903982, 9.472749], [1.462293, 1.745076, 8.197536], [1.294113, 4.352682, 7.06548], [2.885886, 2.188942, 5.716376], [2.935036, 5.620609, 15.918839], [2.928435, 8.253572, 17.054015], [1.476925, 6.065967, 18.380305], [1.473799, 8.699866, 19.560507], [4.397449, 6.191832, 0.656206], [4.389819, 8.827921, 1.834425], [2.94093, 6.620968, 3.144234], [2.921686, 9.283165, 4.299989], [1.469298, 7.845835, 14.542483], [2.909626, 5.649904, 13.17339], [2.926413, 8.286292, 12.035116], [1.465658, 6.107322, 10.685351], [4.365842, 8.724808, 9.545309], [2.902602, 6.467983, 8.142002], [2.918187, 9.218657, 7.078695], [4.393444, 7.200384, 5.584329], [4.383032, 0.785843, 15.906564], [4.389262, 3.410583, 17.065828], [2.928927, 1.232234, 18.382195], [2.932495, 3.864991, 19.582884], [5.845815, 1.363805, 0.662858], [5.841651, 3.990722, 1.884191], [4.381406, 1.82733, 3.183359], [4.400051, 4.392178, 4.481243], [2.931098, 3.00993, 14.539801], [4.387944, 0.813863, 13.155795], [4.366086, 3.4522, 12.025452], [2.931262, 1.293734, 10.66926], [5.802144, 3.901417, 9.55774], [4.369798, 1.816174, 8.156347], [4.59191, 5.086591, 6.836231], [5.844484, 2.135114, 5.679881], [5.851341, 5.615, 15.919338], [5.844341, 8.249605, 17.05541], [4.390975, 6.063686, 18.380581], [4.388865, 8.69761, 19.56013], [7.310158, 6.18638, 0.650298], [7.310815, 8.81993, 1.828665], [5.863268, 6.609038, 3.148395], [5.86306, 9.27912, 4.274324], [4.385477, 7.83799, 14.543257], [5.830534, 5.646206, 13.174333], [5.841935, 8.287539, 12.035262], [4.362841, 6.095685, 10.705259], [7.316457, 8.771254, 9.556307], [5.90317, 6.682461, 8.255954], [5.833113, 9.273861, 7.065705], [7.341892, 7.09753, 5.653919], [7.29812, 0.78209, 15.90515], [7.306181, 3.409565, 17.063491], [5.846855, 1.227521, 18.381505], [5.845343, 3.857807, 19.573942], [0.018056, 1.361888, 0.654891], [0.028969, 3.994806, 1.836489], [7.310129, 1.809237, 3.150027], [7.350559, 4.424644, 4.313988], [5.839226, 3.002101, 14.54149], [7.305669, 0.8114, 13.155068], [7.298663, 3.449343, 12.052241], [5.827665, 1.2786, 10.678478], [-0.027732, 3.923875, 9.546873], [7.284828, 1.776714, 8.204437], [7.086681, 4.40753, 7.051996], [-0.01844, 2.203904, 5.687277], [0.016628, 5.617499, 15.912833], [0.011368, 8.249633, 17.051262], [7.308923, 6.058704, 18.383607], [7.307986, 8.694085, 19.559509], [1.48401, 6.193572, 0.650695], [1.476204, 8.830555, 1.835302], [0.029769, 6.639313, 3.150387], [0.022249, 9.285787, 4.308408], [7.299448, 7.838373, 14.541801], [0.005922, 5.653199, 13.167478], [0.018912, 8.288883, 12.036645], [7.29272, 6.113249, 10.716549], [1.488029, 8.73039, 9.531474], [0.014501, 6.596144, 8.191388], [0.000936, 9.242707, 7.072268], [1.449788, 7.057803, 5.665967]]}}, {"cell": "Σ11(113) tilt boundary with one P", "site": "interstitial, with like sites only 2.92 Å apart, 8 neighbours at 2.43–3.04 Å and the next at 3.42", "energy_from_the_grain_eV": -0.338, "k_mesh": [4, 4, 2], "energy_eV": -1264453.1964159263, "stress_GPa": [[-0.1523, 0.0175, 0.0403], [0.0175, -0.7945, 0.023], [0.0403, 0.023, -1.3293]], "total_site_moment_bohr_magnetons": 0.0, "start_made_by": "relaxation in the learned potential PET-OMat", "start_angstrom": {"symbols": ["Au", "Au", "Au", "Au", "Au", "Au", "Au", "Au", "Au", "Au", "Au", "Au", "Au", "Au", "Au", "Au", "Au", "Au", "Au", "Au", "Au", "Au", "Au", "Au", "Au", "Au", "Au", "Au", "Au", "Au", "Au", "Au", "Au", "Au", "Au", "Au", "Au", "Au", "Au", "Au", "Au", "Au", "Au", "Au", "Au", "Au", "Au", "Au", "Au", "Au", "Au", "Au", "Au", "Au", "Au", "Au", "Au", "Au", "Au", "Au", "Au", "Au", "Au", "Au", "Au", "Au", "Au", "Au", "Au", "Au", "Au", "Au", "Au", "Au", "Au", "Au", "Au", "Au", "Au", "Au", "Au", "Au", "Au", "Au", "Au", "Au", "Au", "Au", "Au", "Au", "Au", "Au", "Au", "Au", "Au", "Au", "P"], "cell": [[8.748961, 0.0, 0.0], [0.0, 9.672341, 0.0], [-1.45816, 0.322411, 20.203903]], "positions": [[1.4587, 0.764088, 15.922754], [1.461518, 3.405445, 17.058625], [0.007727, 1.250259, 18.370859], [0.011026, 3.896191, 19.570727], [2.927166, 1.424292, 0.629775], [2.928494, 4.060149, 1.830529], [1.470758, 1.909476, 3.131828], [1.479575, 4.514051, 4.325368], [0.008108, 2.964412, 14.558401], [1.47641, 0.755677, 13.192472], [1.469295, 3.396281, 12.073181], [0.017745, 1.21085, 10.737174], [2.90475, 3.857292, 9.617897], [1.466568, 1.75832, 8.235811], [1.458662, 4.397168, 7.093225], [2.915569, 2.239131, 5.681387], [2.91659, 5.591738, 15.897137], [2.920991, 8.233995, 17.036541], [1.46341, 6.066347, 18.354826], [1.467161, 8.729421, 19.516485], [4.370344, 6.243817, 0.592968], [4.372266, 8.9139, 1.774934], [2.917066, 6.741451, 3.096997], [2.896606, 9.40215, 4.264226], [1.466067, 7.798, 14.545938], [2.928549, 5.602524, 13.160339], [2.927343, 8.232114, 12.046123], [1.469076, 6.095365, 10.682689], [4.376313, 8.687975, 9.553303], [2.925976, 6.595755, 8.169407], [2.882148, 9.293671, 7.057325], [4.267469, 7.369771, 5.57333], [4.373587, 0.76273, 15.925382], [4.379344, 3.406077, 17.05203], [2.923985, 1.248275, 18.373067], [2.931181, 3.894909, 19.55095], [5.84281, 1.428838, 0.631991], [5.846503, 4.076143, 1.831378], [4.39491, 1.887256, 3.134909], [4.309894, 4.479132, 4.270267], [2.921651, 2.965231, 14.557458], [4.390675, 0.74821, 13.194416], [4.387028, 3.385534, 12.081745], [2.924974, 1.211375, 10.737248], [5.840711, 3.840758, 9.623669], [4.386649, 1.656491, 8.283609], [4.281126, 4.239599, 7.211361], [5.838427, 2.101959, 5.722757], [5.835632, 5.590583, 15.89813], [5.838596, 8.233199, 17.035464], [4.382314, 6.073009, 18.348399], [4.385439, 8.728008, 19.520014], [7.318749, 6.244084, 0.592413], [7.319407, 8.916341, 1.774252], [5.850498, 6.76367, 2.993393], [5.849476, 9.371683, 4.226613], [4.381653, 7.794709, 14.546287], [5.846098, 5.599545, 13.160071], [5.846468, 8.221902, 12.050935], [4.369228, 6.064188, 10.701701], [7.310009, 8.687521, 9.552767], [5.840738, 6.559762, 8.26716], [5.836722, 9.212914, 7.080903], [7.417326, 7.368946, 5.570436], [7.28984, 0.763452, 15.924922], [7.298947, 3.406196, 17.060883], [5.839486, 1.248326, 18.374136], [5.839635, 3.895332, 19.551898], [0.009837, 1.4252, 0.630729], [0.016085, 4.061095, 1.831303], [7.294719, 1.89175, 3.138079], [7.399055, 4.486475, 4.270795], [5.840797, 2.960155, 14.564633], [7.311193, 0.747495, 13.1944], [7.301438, 3.385588, 12.082007], [5.846581, 1.199098, 10.752627], [0.02752, 3.856691, 9.61634], [7.297767, 1.655313, 8.281634], [7.385178, 4.239635, 7.211069], [0.014293, 2.239178, 5.682114], [0.002715, 5.592137, 15.900982], [0.00557, 8.234793, 17.037838], [7.302927, 6.066702, 18.354465], [7.303155, 8.729665, 19.516132], [1.470068, 6.252552, 0.616516], [1.471769, 8.911904, 1.781929], [0.034574, 6.744033, 3.095296], [0.050114, 9.404288, 4.262102], [7.300578, 7.794624, 14.546635], [0.014586, 5.602146, 13.163339], [0.017067, 8.231108, 12.046179], [7.318405, 6.063644, 10.702198], [1.468667, 8.722944, 9.538888], [0.006261, 6.595993, 8.171047], [0.043984, 9.290772, 7.055604], [1.467848, 7.074195, 5.669908], [5.838299, 5.467702, 5.8422]]}, "relaxed_by_dft_angstrom": {"symbols": ["Au", "Au", "Au", "Au", "Au", "Au", "Au", "Au", "Au", "Au", "Au", "Au", "Au", "Au", "Au", "Au", "Au", "Au", "Au", "Au", "Au", "Au", "Au", "Au", "Au", "Au", "Au", "Au", "Au", "Au", "Au", "Au", "Au", "Au", "Au", "Au", "Au", "Au", "Au", "Au", "Au", "Au", "Au", "Au", "Au", "Au", "Au", "Au", "Au", "Au", "Au", "Au", "Au", "Au", "Au", "Au", "Au", "Au", "Au", "Au", "Au", "Au", "Au", "Au", "Au", "Au", "Au", "Au", "Au", "Au", "Au", "Au", "Au", "Au", "Au", "Au", "Au", "Au", "Au", "Au", "Au", "Au", "Au", "Au", "Au", "Au", "Au", "Au", "Au", "Au", "Au", "Au", "Au", "Au", "Au", "Au", "P"], "cell": [[8.748961, 0.0, 0.0], [0.0, 9.672341, 0.0], [-1.45816, 0.322411, 20.203903]], "positions": [[1.466208, 0.792129, 15.926896], [1.467671, 3.429754, 17.054298], [0.008898, 1.261345, 18.3711], [0.01027, 3.899176, 19.55343], [2.927312, 1.408868, 0.628992], [2.919856, 4.03337, 1.812611], [1.468488, 1.878559, 3.134744], [1.469139, 4.483247, 4.31663], [0.00822, 2.983713, 14.557113], [1.469021, 0.775724, 13.194729], [1.467299, 3.412631, 12.070603], [0.013244, 1.236011, 10.736575], [2.908362, 3.872173, 9.612322], [1.468695, 1.762186, 8.235481], [1.467893, 4.39176, 7.088841], [2.917631, 2.193476, 5.685376], [2.924786, 5.620049, 15.898789], [2.924127, 8.258023, 17.038035], [1.467107, 6.085215, 18.353132], [1.466795, 8.730362, 19.521215], [4.373041, 6.227408, 0.599972], [4.370224, 8.880034, 1.788043], [2.919459, 6.704174, 3.105007], [2.886097, 9.361566, 4.267361], [1.467111, 7.825341, 14.544512], [2.921386, 5.62431, 13.161699], [2.923683, 8.255858, 12.04531], [1.466368, 6.109112, 10.686307], [4.376328, 8.708293, 9.556023], [2.926241, 6.597366, 8.183147], [2.884601, 9.277581, 7.065212], [4.262823, 7.325899, 5.601855], [4.381644, 0.789564, 15.926434], [4.38373, 3.429128, 17.051981], [2.926123, 1.256433, 18.374743], [2.930404, 3.895832, 19.542903], [5.84189, 1.410395, 0.634031], [5.84405, 4.044489, 1.826077], [4.391551, 1.841789, 3.133959], [4.280724, 4.419457, 4.247705], [2.926092, 2.988873, 14.555371], [4.387455, 0.77032, 13.190482], [4.385348, 3.409963, 12.0756], [2.925411, 1.236086, 10.737735], [5.842173, 3.862566, 9.609409], [4.389694, 1.668291, 8.272222], [4.27584, 4.248849, 7.203054], [5.842825, 2.059499, 5.7192], [5.842668, 5.617858, 15.902291], [5.840139, 8.256386, 17.036175], [4.383264, 6.08915, 18.350742], [4.383503, 8.727357, 19.529901], [7.315941, 6.229457, 0.597911], [7.314608, 8.881737, 1.786958], [5.845204, 6.71569, 3.014369], [5.843866, 9.321408, 4.238852], [4.381864, 7.820424, 14.542439], [5.841847, 5.623677, 13.162942], [5.844337, 8.249997, 12.046559], [4.369012, 6.0843, 10.710632], [7.311578, 8.707676, 9.554545], [5.842797, 6.559469, 8.276698], [5.843324, 9.194959, 7.088679], [7.425039, 7.323696, 5.597557], [7.294609, 0.786886, 15.925385], [7.300598, 3.426628, 17.056263], [5.839168, 1.255368, 18.377004], [5.839393, 3.896608, 19.545414], [0.00796, 1.409858, 0.628944], [0.020594, 4.035137, 1.813289], [7.294248, 1.846913, 3.134978], [7.410046, 4.427943, 4.250314], [5.840367, 2.98866, 14.561551], [7.304851, 0.768917, 13.192104], [7.297886, 3.409013, 12.078728], [5.844165, 1.226884, 10.7456], [0.025744, 3.871338, 9.611656], [7.296737, 1.666649, 8.272672], [7.404949, 4.245159, 7.203358], [0.019351, 2.195651, 5.685749], [0.011414, 5.616766, 15.901819], [0.008186, 8.259155, 17.034738], [7.303729, 6.085267, 18.351474], [7.300343, 8.72998, 19.521771], [1.470084, 6.244283, 0.614654], [1.468281, 8.888051, 1.785332], [0.025954, 6.706478, 3.102825], [0.049091, 9.364318, 4.267928], [7.302814, 7.816866, 14.542244], [0.011054, 5.620322, 13.165747], [0.013475, 8.25359, 12.045854], [7.313913, 6.082336, 10.710894], [1.468969, 8.739048, 9.548618], [0.00562, 6.596413, 8.182386], [0.05318, 9.276234, 7.065395], [1.469328, 7.044294, 5.670699], [5.841786, 5.483342, 5.793677]]}}, {"cell": "Σ11(113) tilt boundary with one P", "site": "in place of one Au, 0.8 Å from site 2, with like sites only 2.92 Å apart, 5 neighbours at 2.45–2.69 Å and the next at 2.91", "energy_from_the_grain_eV": -0.257, "k_mesh": [4, 4, 2], "energy_eV": -1251289.6862751914, "stress_GPa": [[1.2573, 0.0169, 0.0308], [0.0169, 0.9324, -0.0423], [0.0308, -0.0423, -0.0507]], "total_site_moment_bohr_magnetons": 0.0, "start_made_by": "relaxation in the learned potential PET-OMat", "start_angstrom": {"symbols": ["Au", "Au", "Au", "Au", "Au", "Au", "Au", "Au", "Au", "Au", "Au", "Au", "Au", "Au", "Au", "Au", "Au", "Au", "Au", "Au", "Au", "Au", "Au", "Au", "Au", "Au", "Au", "Au", "Au", "Au", "Au", "Au", "Au", "Au", "Au", "Au", "Au", "Au", "Au", "Au", "Au", "Au", "Au", "Au", "Au", "Au", "Au", "Au", "Au", "Au", "Au", "Au", "Au", "Au", "Au", "Au", "Au", "Au", "P", "Au", "Au", "Au", "Au", "Au", "Au", "Au", "Au", "Au", "Au", "Au", "Au", "Au", "Au", "Au", "Au", "Au", "Au", "Au", "Au", "Au", "Au", "Au", "Au", "Au", "Au", "Au", "Au", "Au", "Au", "Au", "Au", "Au", "Au", "Au", "Au", "Au"], "cell": [[8.748961, 0.0, 0.0], [0.0, 9.672341, 0.0], [-1.45816, 0.322411, 20.203903]], "positions": [[1.445583, 0.783034, 15.880751], [1.445951, 3.420405, 17.026551], [-0.000187, 1.249418, 18.364371], [-0.002497, 3.86868, 19.547424], [2.920627, 1.377694, 0.652757], [2.92756, 3.997491, 1.832129], [1.474276, 1.801586, 3.16065], [1.477546, 4.422362, 4.309363], [-0.003425, 2.983925, 14.50818], [1.471835, 0.782673, 13.125964], [1.478111, 3.422572, 12.011683], [0.020276, 1.268267, 10.659255], [2.934689, 3.900149, 9.518128], [1.481611, 1.749791, 8.163238], [1.479413, 4.399077, 7.055224], [2.939483, 2.210365, 5.667559], [2.880512, 5.62442, 15.909987], [2.881541, 8.26904, 17.114939], [1.447653, 6.062581, 18.394311], [1.455377, 8.713207, 19.582886], [4.382134, 6.204054, 0.6564], [4.388013, 8.83497, 1.84529], [2.930641, 6.633566, 3.162471], [2.939251, 9.26214, 4.301696], [1.441793, 7.83376, 14.516144], [2.929725, 5.646746, 13.146883], [2.99213, 8.263507, 11.982842], [1.491738, 6.099416, 10.666984], [4.429641, 8.764846, 9.537207], [2.943669, 6.60025, 8.176599], [2.930597, 9.235728, 7.040493], [4.396458, 7.048142, 5.671674], [4.357947, 0.835234, 15.919903], [4.370897, 3.45103, 17.035707], [2.90561, 1.255084, 18.374465], [2.922772, 3.874701, 19.54887], [5.839342, 1.376214, 0.649708], [5.843716, 3.997019, 1.83589], [4.392628, 1.804298, 3.157424], [4.393241, 4.428771, 4.307221], [2.916299, 3.005349, 14.516809], [4.384496, 0.835417, 13.143633], [4.398209, 3.470089, 12.024596], [2.949219, 1.273291, 10.661839], [5.860205, 3.957246, 9.524367], [4.396125, 1.769996, 8.168301], [4.398734, 4.410498, 7.052959], [5.852966, 2.216667, 5.669098], [5.815336, 5.655779, 15.871949], [5.828124, 8.291047, 17.107964], [4.374463, 6.084362, 18.368536], [4.376816, 8.718249, 19.584837], [7.2967, 6.203917, 0.655413], [7.301036, 8.833877, 1.848092], [5.849156, 6.637206, 3.163423], [5.8538, 9.265674, 4.317224], [4.265922, 7.847455, 14.689758], [5.855775, 5.739217, 13.07687], [5.758095, 8.392567, 12.837548], [4.397346, 6.13103, 10.646001], [7.294295, 8.763681, 9.55155], [5.862364, 6.620157, 8.179863], [5.854865, 9.249587, 7.058132], [7.313164, 7.047852, 5.674047], [7.275773, 0.826888, 15.890669], [7.278528, 3.443093, 17.030627], [5.833035, 1.262281, 18.373243], [5.835872, 3.882073, 19.553261], [0.00535, 1.37297, 0.649013], [0.011315, 3.992809, 1.836944], [7.306354, 1.80345, 3.158631], [7.309003, 4.427787, 4.309662], [5.835824, 3.056289, 14.519562], [7.30223, 0.7505, 13.106052], [7.300576, 3.44099, 12.034192], [5.854596, 1.314782, 10.638405], [0.025633, 3.899269, 9.525173], [7.315874, 1.767712, 8.169524], [7.314462, 4.409844, 7.054862], [0.017471, 2.208726, 5.668764], [-0.010891, 5.623363, 15.897855], [-0.001072, 8.271387, 17.086965], [7.284603, 6.081401, 18.364272], [7.29427, 8.714824, 19.581765], [1.456299, 6.199414, 0.658093], [1.469619, 8.833212, 1.843936], [0.017065, 6.633172, 3.166469], [0.019587, 9.262419, 4.305535], [7.361433, 7.833313, 14.629764], [0.02468, 5.632891, 13.137675], [0.044526, 8.248482, 11.968156], [7.324359, 6.13675, 10.655279], [1.495444, 8.747989, 9.511708], [0.027187, 6.600871, 8.184167], [0.026087, 9.233484, 7.046703], [1.479801, 7.036744, 5.677102]]}, "relaxed_by_dft_angstrom": {"symbols": ["Au", "Au", "Au", "Au", "Au", "Au", "Au", "Au", "Au", "Au", "Au", "Au", "Au", "Au", "Au", "Au", "Au", "Au", "Au", "Au", "Au", "Au", "Au", "Au", "Au", "Au", "Au", "Au", "Au", "Au", "Au", "Au", "Au", "Au", "Au", "Au", "Au", "Au", "Au", "Au", "Au", "Au", "Au", "Au", "Au", "Au", "Au", "Au", "Au", "Au", "Au", "Au", "Au", "Au", "Au", "Au", "Au", "Au", "P", "Au", "Au", "Au", "Au", "Au", "Au", "Au", "Au", "Au", "Au", "Au", "Au", "Au", "Au", "Au", "Au", "Au", "Au", "Au", "Au", "Au", "Au", "Au", "Au", "Au", "Au", "Au", "Au", "Au", "Au", "Au", "Au", "Au", "Au", "Au", "Au", "Au"], "cell": [[8.748961, 0.0, 0.0], [0.0, 9.672341, 0.0], [-1.45816, 0.322411, 20.203903]], "positions": [[1.454035, 0.797652, 15.891525], [1.450859, 3.429103, 17.040385], [-0.000744, 1.243613, 18.366808], [-0.003146, 3.865843, 19.555175], [2.919008, 1.368865, 0.656993], [2.922712, 3.993994, 1.831713], [1.469907, 1.800797, 3.165859], [1.473213, 4.426033, 4.308013], [-0.000979, 2.999192, 14.51393], [1.467331, 0.803165, 13.13455], [1.47524, 3.431585, 12.011369], [0.011998, 1.274739, 10.665593], [2.93605, 3.906781, 9.520704], [1.481739, 1.749156, 8.171624], [1.483362, 4.395512, 7.056199], [2.939769, 2.206899, 5.670399], [2.895202, 5.62867, 15.902298], [2.891882, 8.26928, 17.095458], [1.45043, 6.068635, 18.387005], [1.456399, 8.712018, 19.577443], [4.379715, 6.204671, 0.653084], [4.385216, 8.83319, 1.84795], [2.927169, 6.638236, 3.161261], [2.937307, 9.267049, 4.307702], [1.448769, 7.856888, 14.517409], [2.920421, 5.649465, 13.142055], [2.977568, 8.276604, 11.979317], [1.488511, 6.105658, 10.668682], [4.425316, 8.754492, 9.537111], [2.9448, 6.594493, 8.183013], [2.933066, 9.227963, 7.046931], [4.397089, 7.039317, 5.673842], [4.370494, 0.825267, 15.914571], [4.371338, 3.440196, 17.042492], [2.909619, 1.248209, 18.376604], [2.91891, 3.870368, 19.557059], [5.839833, 1.369973, 0.650907], [5.843611, 3.998445, 1.832118], [4.392127, 1.806141, 3.157218], [4.387978, 4.430843, 4.303558], [2.918506, 3.012573, 14.519481], [4.377889, 0.839069, 13.140848], [4.396706, 3.476494, 12.021128], [2.949298, 1.278762, 10.664558], [5.859793, 3.949467, 9.520228], [4.395615, 1.75961, 8.171793], [4.401532, 4.399277, 7.052703], [5.853901, 2.208951, 5.672707], [5.823372, 5.646179, 15.881549], [5.831981, 8.280813, 17.092246], [4.372572, 6.078032, 18.367575], [4.373793, 8.711981, 19.577448], [7.296854, 6.202818, 0.649814], [7.298838, 8.829166, 1.846154], [5.846897, 6.640555, 3.162289], [5.849221, 9.265025, 4.32171], [4.278162, 7.851712, 14.648096], [5.853562, 5.735046, 13.094596], [5.771237, 8.409783, 12.78169], [4.405153, 6.137494, 10.66024], [7.293642, 8.753991, 9.554017], [5.860028, 6.601962, 8.186499], [5.858167, 9.233263, 7.066434], [7.311583, 7.042394, 5.682724], [7.280854, 0.819971, 15.890415], [7.287101, 3.436162, 17.034112], [5.834163, 1.249267, 18.374786], [5.835046, 3.874275, 19.552225], [0.0052, 1.365333, 0.652576], [0.007408, 3.992689, 1.835279], [7.302036, 1.803461, 3.158336], [7.301353, 4.43095, 4.307914], [5.836725, 3.054655, 14.523331], [7.299247, 0.777127, 13.109412], [7.298676, 3.455183, 12.031145], [5.850659, 1.315439, 10.638434], [0.024641, 3.90523, 9.527124], [7.31669, 1.755363, 8.174027], [7.320914, 4.399087, 7.054995], [0.018397, 2.20722, 5.671925], [-0.002788, 5.630983, 15.892397], [0.000822, 8.270994, 17.07682], [7.287315, 6.075321, 18.363829], [7.294706, 8.711292, 19.575334], [1.457345, 6.20219, 0.653612], [1.467504, 8.830086, 1.847575], [0.013016, 6.635265, 3.16724], [0.010456, 9.262841, 4.307914], [7.360644, 7.843608, 14.601314], [0.024385, 5.644359, 13.133746], [0.038627, 8.266342, 11.973806], [7.313899, 6.14321, 10.665763], [1.488928, 8.754901, 9.518667], [0.026788, 6.5955, 8.189334], [0.03337, 9.228779, 7.05065], [1.480725, 7.035106, 5.679562]]}}, {"cell": "clean Σ5(100) twist boundary", "k_mesh": [4, 4, 2], "energy_eV": -1316346.947718376, "stress_GPa": [[1.8846, -0.038, -0.0541], [-0.038, 1.7833, 0.018], [-0.0541, 0.018, 0.1908]], "total_site_moment_bohr_magnetons": 0.0, "start_made_by": "relaxation in the learned potential PET-OMat", "start_angstrom": {"symbols": ["Au", "Au", "Au", "Au", "Au", "Au", "Au", "Au", "Au", "Au", "Au", "Au", "Au", "Au", "Au", "Au", "Au", "Au", "Au", "Au", "Au", "Au", "Au", "Au", "Au", "Au", "Au", "Au", "Au", "Au", "Au", "Au", "Au", "Au", "Au", "Au", "Au", "Au", "Au", "Au", "Au", "Au", "Au", "Au", "Au", "Au", "Au", "Au", "Au", "Au", "Au", "Au", "Au", "Au", "Au", "Au", "Au", "Au", "Au", "Au", "Au", "Au", "Au", "Au", "Au", "Au", "Au", "Au", "Au", "Au", "Au", "Au", "Au", "Au", "Au", "Au", "Au", "Au", "Au", "Au", "Au", "Au", "Au", "Au", "Au", "Au", "Au", "Au", "Au", "Au", "Au", "Au", "Au", "Au", "Au", "Au", "Au", "Au", "Au", "Au"], "cell": [[8.748961, -2.91632, 0.0], [2.91632, 8.748961, 0.0], [1.749792, -0.583264, 21.268301]], "positions": [[10.52832, 2.248546, 17.20622], [4.685574, 2.324675, 16.860195], [4.673985, 5.31329, 17.206249], [7.675675, 2.337467, 17.205697], [10.43812, -0.601266, 17.205359], [11.928068, 3.802462, 19.191777], [6.127068, 3.735578, 19.197805], [9.05504, 0.870618, 19.289798], [3.24663, 0.924336, 19.188972], [3.276237, 3.7679, 19.193999], [0.018773, 0.001207, 0.010574], [10.527249, -0.582976, 21.277035], [10.520151, 2.338549, 21.267928], [2.93247, 2.913242, 0.02152], [2.925372, 5.834768, 0.012413], [1.524553, 1.449329, 2.097671], [10.176384, 1.483891, 2.09545], [10.205991, 4.327455, 2.100476], [4.397581, 4.381173, 1.99965], [7.325553, 1.516214, 2.091643], [2.9243, 3.003246, 4.083229], [3.014501, 5.853057, 4.08409], [5.776946, 2.914324, 4.083752], [8.778636, -0.061499, 4.0832], [8.767047, 2.927117, 4.429254], [2.695462, 1.97962, 14.71824], [10.855504, 3.252784, 14.71735], [4.333188, 4.31359, 14.71738], [6.668658, 2.67314, 14.717902], [9.053063, 0.868845, 15.063404], [4.685056, 2.32728, 12.633801], [4.145741, 6.396571, 12.731822], [9.364015, -1.114792, 12.734627], [8.74641, 2.862464, 12.725794], [11.046468, 1.177823, 12.729601], [9.642631, -3.206745, 10.644724], [9.058894, 0.871101, 10.633778], [2.635133, 2.047729, 10.646564], [10.817488, 3.204062, 10.642885], [4.393726, 4.380691, 10.655671], [8.767564, 2.924512, 8.655648], [2.406153, 4.073968, 8.559848], [4.706211, 2.389328, 8.563655], [4.088606, 6.366584, 8.554822], [9.30688, -1.14478, 8.557627], [10.757159, 3.272172, 6.571209], [4.399557, 4.382946, 6.226045], [6.783963, 2.578652, 6.571547], [9.119432, 0.938202, 6.572069], [2.597117, 1.999008, 6.572098], [4.695679, -0.667775, 17.20622], [10.518215, 5.240995, 16.860195], [7.590305, -0.519351, 17.206249], [1.843034, -0.578853, 17.205697], [7.521799, 5.231375, 17.205359], [6.095427, 0.886142, 19.191777], [9.043388, -2.097063, 19.197805], [6.138719, 6.703259, 19.289798], [9.079271, 3.840657, 19.188972], [9.108878, 6.684221, 19.193999], [5.851414, 2.917528, 0.010574], [7.610928, 5.249665, 21.277035], [4.68751, -0.577771, 21.267928], [8.765111, 5.829563, 0.02152], [5.841692, 0.002127, 0.012413], [7.357194, 4.36565, 2.097671], [4.343743, -1.432429, 2.09545], [4.37335, 1.411135, 2.100476], [7.313901, -1.451468, 1.99965], [4.409232, 7.348855, 2.091643], [8.756941, 5.919566, 4.083229], [5.930821, 0.020416, 4.08409], [11.609587, 5.830644, 4.083752], [5.862316, 5.771142, 4.0832], [2.934406, 0.010796, 4.429254], [8.528103, 4.89594, 14.71824], [5.022863, 0.336463, 14.71735], [7.249509, -1.519051, 14.71738], [9.584978, -3.159501, 14.717902], [6.136743, 6.701486, 15.063404], [10.517697, 5.2436, 12.633801], [7.062061, 0.56393, 12.731822], [6.447695, 4.717849, 12.734627], [2.913769, -0.053857, 12.725794], [5.213827, -1.738497, 12.729601], [6.72631, 2.625896, 10.644724], [6.142574, 6.703742, 10.633778], [8.467774, 4.96405, 10.646564], [4.984847, 0.287742, 10.642885], [7.310047, -1.45195, 10.655671], [2.934923, 0.008191, 8.655648], [5.322473, -1.758673, 8.559848], [10.538852, 5.305648, 8.563655], [7.004926, 0.533943, 8.554822], [6.39056, 4.687861, 8.557627], [4.924518, 0.355851, 6.571209], [7.315878, -1.449695, 6.226045], [3.867642, 8.411293, 6.571547], [6.203112, 6.770843, 6.572069], [8.429758, 4.915328, 6.572098]]}, "relaxed_by_dft_angstrom": {"symbols": ["Au", "Au", "Au", "Au", "Au", "Au", "Au", "Au", "Au", "Au", "Au", "Au", "Au", "Au", "Au", "Au", "Au", "Au", "Au", "Au", "Au", "Au", "Au", "Au", "Au", "Au", "Au", "Au", "Au", "Au", "Au", "Au", "Au", "Au", "Au", "Au", "Au", "Au", "Au", "Au", "Au", "Au", "Au", "Au", "Au", "Au", "Au", "Au", "Au", "Au", "Au", "Au", "Au", "Au", "Au", "Au", "Au", "Au", "Au", "Au", "Au", "Au", "Au", "Au", "Au", "Au", "Au", "Au", "Au", "Au", "Au", "Au", "Au", "Au", "Au", "Au", "Au", "Au", "Au", "Au", "Au", "Au", "Au", "Au", "Au", "Au", "Au", "Au", "Au", "Au", "Au", "Au", "Au", "Au", "Au", "Au", "Au", "Au", "Au", "Au"], "cell": [[8.748961, -2.91632, 0.0], [2.91632, 8.748961, 0.0], [1.749792, -0.583264, 21.268301]], "positions": [[10.526207, 2.264002, 17.208182], [4.684093, 2.327112, 16.847706], [4.674184, 5.304876, 17.207951], [7.659124, 2.337966, 17.210229], [10.451172, -0.59909, 17.207412], [11.932421, 3.810074, 19.191038], [6.125629, 3.748337, 19.205041], [9.05925, 0.8701, 19.289341], [3.245659, 0.915497, 19.188831], [3.271506, 3.769402, 19.191925], [0.018774, 0.001207, 0.010574], [10.532606, -0.584734, 21.27878], [10.524332, 2.340078, 21.271041], [2.928289, 2.911713, 0.018408], [2.920015, 5.836526, 0.010669], [1.5202, 1.441717, 2.098411], [10.181115, 1.48239, 2.097524], [10.206961, 4.336295, 2.100617], [4.393371, 4.381691, 2.000107], [7.326992, 1.503454, 2.084407], [2.926414, 2.98779, 4.081267], [3.001449, 5.850881, 4.082037], [5.793497, 2.913825, 4.07922], [8.778437, -0.053084, 4.081498], [8.768527, 2.92468, 4.441743], [2.686326, 1.989192, 14.716188], [10.850295, 3.246172, 14.715649], [4.344153, 4.324686, 14.715418], [6.682198, 2.663608, 14.71337], [9.05571, 0.869907, 15.075893], [4.681378, 2.329391, 12.634258], [4.146825, 6.405272, 12.732562], [9.359488, -1.122446, 12.734768], [8.755216, 2.871808, 12.718558], [11.051153, 1.176186, 12.731675], [9.642631, -3.206745, 10.644724], [9.061322, 0.867369, 10.63689], [2.629792, 2.049537, 10.64482], [10.822828, 3.202255, 10.644629], [4.391299, 4.384423, 10.652558], [8.771243, 2.922401, 8.655191], [2.401467, 4.075605, 8.557774], [4.697404, 2.379983, 8.570891], [4.093133, 6.374237, 8.554681], [9.305796, -1.153481, 8.556887], [10.766295, 3.262599, 6.573261], [4.396911, 4.381885, 6.213555], [6.770423, 2.588183, 6.576078], [9.108468, 0.927105, 6.574031], [2.602325, 2.005619, 6.5738], [4.693566, -0.652319, 17.208182], [10.516734, 5.243432, 16.847706], [7.590505, -0.527765, 17.207951], [1.826484, -0.578354, 17.210229], [7.534852, 5.233551, 17.207412], [6.09978, 0.893754, 19.191038], [9.041949, -2.084303, 19.205041], [6.142929, 6.702741, 19.289341], [9.0783, 3.831817, 19.188831], [9.104147, 6.685722, 19.191925], [5.851414, 2.917528, 0.010574], [7.616285, 5.247906, 21.27878], [4.691691, -0.576242, 21.271041], [8.760929, 5.828033, 0.018408], [5.836336, 0.003885, 0.010669], [7.352841, 4.358038, 2.098411], [4.348474, -1.433931, 2.097524], [4.374321, 1.419974, 2.100617], [7.309692, -1.450949, 2.000107], [4.410671, 7.336095, 2.084407], [8.759055, 5.90411, 4.081267], [5.917769, 0.018241, 4.082037], [11.626137, 5.830146, 4.07922], [5.862116, 5.779556, 4.081498], [2.935887, 0.008359, 4.441743], [8.518966, 4.905513, 14.716188], [5.017655, 0.329852, 14.715649], [7.260473, -1.507954, 14.715418], [9.598518, -3.169032, 14.71337], [6.139389, 6.702547, 15.075893], [10.514018, 5.245711, 12.634258], [7.063145, 0.572632, 12.732562], [6.443167, 4.710195, 12.734768], [2.922576, -0.044512, 12.718558], [5.218513, -1.740134, 12.731675], [6.72631, 2.625896, 10.644724], [6.145001, 6.700009, 10.63689], [8.462433, 4.965857, 10.64482], [4.990188, 0.285934, 10.644629], [7.307619, -1.448218, 10.652558], [2.938603, 0.00608, 8.655191], [5.317788, -1.757035, 8.557774], [10.530045, 5.296304, 8.570891], [7.009453, 0.541597, 8.554681], [6.389475, 4.67916, 8.556887], [4.933654, 0.346279, 6.573261], [7.313232, -1.450756, 6.213555], [3.854103, 8.420824, 6.576078], [6.192147, 6.759746, 6.574031], [8.434966, 4.92194, 6.5738]]}}, {"cell": "Σ5(100) twist boundary with one P", "site": "interstitial, 7 neighbours at 2.37–2.80 Å and the next at 3.65", "energy_from_the_grain_eV": -0.772, "k_mesh": [4, 4, 2], "energy_eV": -1317105.4909353533, "stress_GPa": [[0.2608, -0.0641, -0.0344], [-0.0641, 0.3489, 0.1729], [-0.0344, 0.1729, -1.0239]], "total_site_moment_bohr_magnetons": 0.0, "start_made_by": "relaxation in the learned potential PET-OMat", "start_angstrom": {"symbols": ["Au", "Au", "Au", "Au", "Au", "Au", "Au", "Au", "Au", "Au", "Au", "Au", "Au", "Au", "Au", "Au", "Au", "Au", "Au", "Au", "Au", "Au", "Au", "Au", "Au", "Au", "Au", "Au", "Au", "Au", "Au", "Au", "Au", "Au", "Au", "Au", "Au", "Au", "Au", "Au", "Au", "Au", "Au", "Au", "Au", "Au", "Au", "Au", "Au", "Au", "Au", "Au", "Au", "Au", "Au", "Au", "Au", "Au", "Au", "Au", "Au", "Au", "Au", "Au", "Au", "Au", "Au", "Au", "Au", "Au", "Au", "Au", "Au", "Au", "Au", "Au", "Au", "Au", "Au", "Au", "Au", "Au", "Au", "Au", "Au", "Au", "Au", "Au", "Au", "Au", "Au", "Au", "Au", "Au", "Au", "Au", "Au", "Au", "Au", "Au", "P"], "cell": [[8.748961, -2.91632, 0.0], [2.91632, 8.748961, 0.0], [1.749792, -0.583264, 21.268301]], "positions": [[10.537826, 2.330234, 17.232731], [4.697941, 2.353354, 16.879949], [4.676963, 5.386562, 17.190817], [7.696524, 2.435962, 17.206657], [10.458967, -0.509977, 17.223114], [11.950604, 3.909126, 19.175474], [6.136182, 3.843597, 19.177575], [9.069571, 0.945077, 19.284752], [3.243482, 1.00767, 19.194254], [3.286117, 3.861835, 19.189834], [0.019598, 0.110402, -0.001036], [10.53195, -0.492747, 21.285855], [10.544388, 2.436537, 21.249267], [2.935755, 3.024874, -0.025871], [2.930545, 5.941809, -0.020676], [1.524483, 1.525146, 2.060031], [10.237263, 1.57413, 2.040041], [10.231298, 4.462163, 2.061729], [4.415829, 4.49905, 1.976611], [7.342263, 1.608361, 2.058187], [3.018511, 3.023573, 4.057212], [2.999767, 5.884715, 4.081655], [5.89839, 3.144021, 4.06826], [8.880542, 0.026763, 4.009145], [8.85685, 3.038134, 4.232347], [2.685271, 1.90272, 14.768891], [10.858895, 3.201079, 14.718923], [4.340692, 4.260784, 14.765598], [6.664766, 2.575809, 14.730047], [9.065204, 0.857427, 15.088637], [4.664754, 2.262272, 12.674126], [4.177651, 6.320993, 12.789153], [9.349448, -1.177848, 12.784071], [8.742455, 2.781741, 12.764936], [11.04529, 1.088737, 12.792175], [9.691553, -3.289922, 10.760894], [9.053965, 0.794548, 10.643297], [2.589841, 1.986209, 10.709388], [10.81948, 3.081706, 10.75561], [4.373868, 4.305998, 10.70521], [8.743112, 2.864629, 8.660518], [2.377608, 4.067619, 8.588182], [4.593015, 2.254203, 8.700068], [4.097735, 6.307966, 8.609566], [9.310568, -1.218664, 8.57066], [10.809236, 3.511383, 6.568645], [4.340801, 4.40974, 6.223805], [6.519057, 2.430873, 6.63947], [9.295145, 1.176544, 6.484928], [2.60079, 2.084175, 6.578307], [4.695461, -0.578038, 17.246716], [10.531001, 5.273537, 16.869053], [7.584991, -0.448839, 17.191574], [1.849494, -0.480207, 17.206969], [7.558945, 5.332349, 17.221889], [6.123475, 0.995776, 19.176097], [9.047203, -1.991888, 19.198159], [6.138751, 6.78243, 19.277114], [9.098784, 3.929105, 19.183876], [9.126922, 6.786503, 19.201301], [5.8827, 3.039586, -0.036542], [7.631554, 5.358654, 21.252825], [4.689577, -0.472984, 21.227339], [8.786235, 5.935237, 0.006318], [5.858688, 0.107388, 0.002499], [7.361156, 4.489243, 2.03707], [4.356057, -1.30518, 2.041395], [4.382531, 1.599229, 1.980553], [7.304507, -1.352015, 2.04671], [4.397438, 7.422524, 2.039256], [8.717285, 5.993563, 4.084226], [5.720926, 0.223844, 3.971498], [11.638168, 5.861416, 4.092698], [5.843697, 5.973493, 4.037923], [2.870124, 0.121407, 4.346015], [8.513604, 4.815204, 14.761206], [5.02943, 0.266932, 14.726963], [7.260625, -1.56266, 14.752439], [9.588084, -3.237763, 14.723049], [6.156449, 6.689614, 15.092412], [10.504569, 5.18769, 12.670052], [7.053095, 0.489422, 12.744662], [6.43504, 4.615171, 12.776764], [2.945183, -0.117389, 12.76995], [5.219805, -1.843998, 12.779623], [6.70868, 2.515304, 10.684339], [6.155584, 6.590353, 10.672458], [8.426646, 4.843988, 10.717733], [4.965067, 0.172262, 10.707048], [7.30915, -1.523848, 10.698343], [2.914254, -0.078032, 8.725272], [5.30461, -1.917294, 8.60444], [10.566428, 5.120484, 8.844165], [6.976726, 0.438408, 8.637899], [6.346653, 4.517911, 8.613173], [4.73616, 0.204983, 6.606242], [7.293156, -2.191241, 6.488621], [4.053964, 8.40498, 6.561453], [6.172673, 6.582792, 6.646688], [8.17839, 4.645287, 6.440299], [7.220718, 0.070044, 5.84552]]}, "relaxed_by_dft_angstrom": {"symbols": ["Au", "Au", "Au", "Au", "Au", "Au", "Au", "Au", "Au", "Au", "Au", "Au", "Au", "Au", "Au", "Au", "Au", "Au", "Au", "Au", "Au", "Au", "Au", "Au", "Au", "Au", "Au", "Au", "Au", "Au", "Au", "Au", "Au", "Au", "Au", "Au", "Au", "Au", "Au", "Au", "Au", "Au", "Au", "Au", "Au", "Au", "Au", "Au", "Au", "Au", "Au", "Au", "Au", "Au", "Au", "Au", "Au", "Au", "Au", "Au", "Au", "Au", "Au", "Au", "Au", "Au", "Au", "Au", "Au", "Au", "Au", "Au", "Au", "Au", "Au", "Au", "Au", "Au", "Au", "Au", "Au", "Au", "Au", "Au", "Au", "Au", "Au", "Au", "Au", "Au", "Au", "Au", "Au", "Au", "Au", "Au", "Au", "Au", "Au", "Au", "P"], "cell": [[8.748961, -2.91632, 0.0], [2.91632, 8.748961, 0.0], [1.749792, -0.583264, 21.268301]], "positions": [[10.532061, 2.329709, 17.234128], [4.701077, 2.358788, 16.88049], [4.672123, 5.389024, 17.191451], [7.692664, 2.433012, 17.215171], [10.455126, -0.507074, 17.220512], [11.949749, 3.911004, 19.173681], [6.13338, 3.844611, 19.182234], [9.067081, 0.950437, 19.290433], [3.250659, 1.01234, 19.190046], [3.284648, 3.859173, 19.18752], [0.016978, 0.111827, -0.003727], [10.538139, -0.493784, 21.278018], [10.546343, 2.43652, 21.244895], [2.941857, 3.021536, -0.020429], [2.930877, 5.940386, -0.0228], [1.530979, 1.526886, 2.055226], [10.234754, 1.575952, 2.044507], [10.230235, 4.453268, 2.060453], [4.408571, 4.494668, 1.974934], [7.34961, 1.604071, 2.063742], [2.9978, 3.031316, 4.063015], [3.011218, 5.896405, 4.086074], [5.860975, 3.107227, 4.053631], [8.882593, 0.01204, 4.021213], [8.846102, 3.03473, 4.230063], [2.689855, 1.902222, 14.768085], [10.862024, 3.200004, 14.723663], [4.34466, 4.262852, 14.758687], [6.667668, 2.590422, 14.735228], [9.064396, 0.85969, 15.084913], [4.667177, 2.258221, 12.675028], [4.16528, 6.322623, 12.780983], [9.346382, -1.174129, 12.791806], [8.74681, 2.782673, 12.771472], [11.046741, 1.086304, 12.792251], [9.672543, -3.282624, 10.751084], [9.05925, 0.794434, 10.651779], [2.592123, 1.977194, 10.713986], [10.814053, 3.087736, 10.746184], [4.37468, 4.309405, 10.709775], [8.740269, 2.856418, 8.668474], [2.39091, 4.057618, 8.592823], [4.60281, 2.265751, 8.701563], [4.097482, 6.313502, 8.61681], [9.299969, -1.22013, 8.562853], [10.818348, 3.486673, 6.579079], [4.338335, 4.405337, 6.226041], [6.50449, 2.45184, 6.62684], [9.327755, 1.169786, 6.486506], [2.59029, 2.055116, 6.576315], [4.699265, -0.580613, 17.241629], [10.528372, 5.2781, 16.869246], [7.589042, -0.450549, 17.194934], [1.852762, -0.475821, 17.202931], [7.550755, 5.328967, 17.222923], [6.124881, 0.991365, 19.182331], [9.048835, -1.991946, 19.191123], [6.137567, 6.793268, 19.276975], [9.099092, 3.931464, 19.186627], [9.123663, 6.78405, 19.19792], [5.879195, 3.034675, -0.024363], [7.626199, 5.352895, 21.24755], [4.691437, -0.474544, 21.228947], [8.784891, 5.937573, 0.004342], [5.862967, 0.10333, 0.002194], [7.358801, 4.479663, 2.037652], [4.347386, -1.32347, 2.036805], [4.385577, 1.577478, 1.997052], [7.309248, -1.352247, 2.040082], [4.399218, 7.422462, 2.036431], [8.713005, 5.984326, 4.080848], [5.7385, 0.176005, 3.978731], [11.638029, 5.870837, 4.077266], [5.845688, 5.941232, 4.042101], [2.87509, 0.104292, 4.333605], [8.518049, 4.819268, 14.762267], [5.036477, 0.274238, 14.726756], [7.255968, -1.560706, 14.753065], [9.581552, -3.234636, 14.721493], [6.154261, 6.689376, 15.087334], [10.499426, 5.186465, 12.669708], [7.054127, 0.496529, 12.750124], [6.437361, 4.625794, 12.778789], [2.935788, -0.121729, 12.771855], [5.216256, -1.835713, 12.784071], [6.710508, 2.537424, 10.698414], [6.150987, 6.603806, 10.675329], [8.42959, 4.861314, 10.713735], [4.967416, 0.177242, 10.701669], [7.306497, -1.517594, 10.700841], [2.902976, -0.073101, 8.724977], [5.316759, -1.890316, 8.594946], [10.553957, 5.135779, 8.814862], [6.990202, 0.467043, 8.647466], [6.351318, 4.540564, 8.614599], [4.72013, 0.211591, 6.610344], [7.302212, -2.181535, 6.465558], [4.059647, 8.374735, 6.544203], [6.191008, 6.581125, 6.639552], [8.203783, 4.633708, 6.45463], [7.216608, 0.109361, 5.877185]]}}, {"cell": "Σ5(100) twist boundary with one P", "site": "in place of one Au, 1.1 Å from site 1, with like sites only 2.70 Å apart, 5 neighbours at 2.34–2.74 Å and the next at 3.26", "energy_from_the_grain_eV": -0.769, "k_mesh": [4, 4, 2], "energy_eV": -1303942.042262052, "stress_GPa": [[1.5156, -0.0528, -0.3353], [-0.0528, 1.3041, -0.2723], [-0.3353, -0.2723, 0.2357]], "total_site_moment_bohr_magnetons": 0.0, "start_made_by": "relaxation in the learned potential PET-OMat", "start_angstrom": {"symbols": ["Au", "Au", "Au", "Au", "Au", "Au", "Au", "Au", "Au", "Au", "Au", "Au", "Au", "Au", "Au", "Au", "Au", "Au", "Au", "Au", "Au", "Au", "Au", "Au", "Au", "Au", "P", "Au", "Au", "Au", "Au", "Au", "Au", "Au", "Au", "Au", "Au", "Au", "Au", "Au", "Au", "Au", "Au", "Au", "Au", "Au", "Au", "Au", "Au", "Au", "Au", "Au", "Au", "Au", "Au", "Au", "Au", "Au", "Au", "Au", "Au", "Au", "Au", "Au", "Au", "Au", "Au", "Au", "Au", "Au", "Au", "Au", "Au", "Au", "Au", "Au", "Au", "Au", "Au", "Au", "Au", "Au", "Au", "Au", "Au", "Au", "Au", "Au", "Au", "Au", "Au", "Au", "Au", "Au", "Au", "Au", "Au", "Au", "Au", "Au"], "cell": [[8.748961, -2.91632, 0.0], [2.91632, 8.748961, 0.0], [1.749792, -0.583264, 21.268301]], "positions": [[10.807111, 2.06901, 16.402766], [4.771928, 2.397151, 16.940603], [4.829419, 5.361873, 17.172607], [7.936501, 2.596497, 17.079559], [10.612866, -0.525206, 17.280093], [12.091563, 3.934399, 19.127446], [6.308794, 3.909583, 19.164509], [9.2643, 1.119037, 19.19965], [3.422651, 1.024215, 19.235299], [3.386634, 3.957094, 19.124133], [0.166345, 0.116867, 0.045894], [10.671341, -0.431971, 21.275518], [10.675689, 2.466542, 21.248749], [3.06126, 3.056762, -0.000396], [3.043583, 5.954142, -0.022569], [1.643394, 1.548586, 2.08847], [10.303451, 1.587726, 2.102714], [10.314112, 4.428749, 2.097074], [4.472239, 4.476413, 2.000932], [7.441629, 1.610258, 2.10387], [3.012348, 3.040806, 4.108263], [3.076976, 5.94738, 4.128817], [5.883301, 3.026443, 4.064101], [8.876175, 0.009742, 4.056714], [8.803583, 2.932702, 4.431142], [2.469131, 1.907409, 14.684166], [10.543534, 4.124689, 15.340401], [4.260186, 4.165322, 14.747472], [6.540881, 2.353292, 14.735855], [8.894254, 0.677672, 14.842203], [4.525684, 2.208201, 12.616338], [3.962284, 6.228074, 12.789589], [9.148799, -1.299144, 12.708756], [8.588286, 2.680257, 12.687185], [10.921812, 1.058945, 12.739689], [9.488667, -3.368192, 10.669265], [8.914577, 0.710139, 10.631808], [2.48393, 1.914497, 10.611948], [10.686619, 3.053795, 10.680266], [4.259119, 4.262054, 10.654174], [8.672051, 2.821324, 8.661024], [2.289996, 3.952932, 8.565865], [4.568565, 2.276114, 8.539175], [3.985102, 6.260944, 8.581603], [9.192022, -1.292168, 8.549772], [10.687289, 3.129263, 6.581634], [4.377492, 4.337555, 6.235933], [6.68144, 2.465111, 6.575776], [8.999529, 0.837479, 6.610762], [2.489726, 1.917201, 6.527833], [4.960704, -0.447821, 17.270769], [10.722101, 5.622493, 17.172366], [7.792031, -0.265807, 17.227858], [2.094446, -0.46694, 17.133311], [7.721201, 5.501097, 17.230421], [6.321944, 1.109673, 19.230179], [9.235736, -1.917224, 19.312347], [6.263675, 6.843943, 19.278733], [9.24912, 3.979373, 19.166575], [9.256328, 6.894541, 19.305366], [6.013705, 3.084019, 0.000216], [7.724474, 5.3897, 21.29859], [4.835025, -0.449526, 21.301759], [8.894937, 5.942125, 0.016697], [6.003961, 0.188396, 0.046754], [7.465028, 4.470992, 2.074708], [4.466681, -1.319288, 2.12617], [4.492798, 1.52826, 2.112269], [7.392779, -1.353284, 2.006986], [4.501937, 7.422238, 2.104262], [8.830006, 5.952494, 4.105152], [6.014293, 0.11937, 4.1402], [11.699906, 5.934945, 4.06681], [5.940565, 5.846315, 4.060555], [2.97072, 0.012663, 4.428487], [8.274871, 4.634739, 14.719025], [4.66425, 0.222445, 14.6775], [6.873479, -1.504868, 14.937103], [9.550197, -3.285611, 14.725753], [6.064201, 6.546434, 14.975431], [10.383401, 5.02443, 12.782126], [6.850872, 0.374777, 12.713504], [6.262252, 4.530241, 12.739954], [2.751452, -0.173879, 12.646866], [5.094151, -1.933913, 12.755053], [6.57385, 2.47885, 10.605829], [6.029883, 6.559109, 10.6352], [8.33955, 4.802005, 10.703594], [4.852421, 0.141506, 10.642183], [7.167146, -1.643167, 10.68147], [2.828009, -0.101759, 8.650939], [5.224288, -1.901348, 8.582571], [10.419764, 5.155093, 8.582074], [6.888939, 0.412966, 8.572765], [6.301494, 4.553435, 8.558028], [4.847738, 0.222473, 6.58337], [7.287782, -1.508065, 6.237213], [3.763199, 8.287104, 6.574552], [6.104551, 6.670425, 6.612092], [8.350285, 4.838085, 6.542146]]}, "relaxed_by_dft_angstrom": {"symbols": ["Au", "Au", "Au", "Au", "Au", "Au", "Au", "Au", "Au", "Au", "Au", "Au", "Au", "Au", "Au", "Au", "Au", "Au", "Au", "Au", "Au", "Au", "Au", "Au", "Au", "Au", "P", "Au", "Au", "Au", "Au", "Au", "Au", "Au", "Au", "Au", "Au", "Au", "Au", "Au", "Au", "Au", "Au", "Au", "Au", "Au", "Au", "Au", "Au", "Au", "Au", "Au", "Au", "Au", "Au", "Au", "Au", "Au", "Au", "Au", "Au", "Au", "Au", "Au", "Au", "Au", "Au", "Au", "Au", "Au", "Au", "Au", "Au", "Au", "Au", "Au", "Au", "Au", "Au", "Au", "Au", "Au", "Au", "Au", "Au", "Au", "Au", "Au", "Au", "Au", "Au", "Au", "Au", "Au", "Au", "Au", "Au", "Au", "Au", "Au"], "cell": [[8.748961, -2.91632, 0.0], [2.91632, 8.748961, 0.0], [1.749792, -0.583264, 21.268301]], "positions": [[10.795935, 2.060678, 16.430583], [4.803697, 2.40671, 16.965323], [4.811336, 5.386145, 17.174798], [7.913455, 2.577306, 17.082977], [10.625278, -0.526171, 17.278286], [12.073531, 3.923911, 19.14151], [6.28984, 3.895587, 19.169883], [9.252715, 1.114878, 19.205656], [3.413511, 1.021011, 19.238462], [3.38289, 3.956048, 19.146346], [0.156904, 0.118167, 0.038998], [10.666717, -0.429101, 21.276675], [10.663429, 2.468277, 21.257693], [3.059162, 3.054647, 0.009918], [3.044997, 5.954634, -0.003984], [1.638888, 1.557536, 2.084714], [10.309299, 1.596973, 2.115794], [10.320629, 4.430467, 2.101674], [4.484238, 4.483856, 2.006144], [7.446164, 1.615201, 2.109164], [3.014248, 3.041309, 4.107388], [3.102599, 5.95277, 4.134438], [5.878871, 3.028061, 4.070421], [8.87596, 0.018594, 4.061354], [8.807877, 2.939435, 4.425882], [2.477421, 1.895324, 14.684129], [10.585616, 4.112649, 15.321769], [4.250822, 4.162048, 14.762271], [6.534897, 2.388091, 14.726963], [8.887634, 0.683151, 14.837079], [4.524233, 2.219902, 12.62278], [3.962182, 6.220903, 12.788665], [9.15517, -1.290499, 12.716613], [8.606427, 2.690852, 12.692905], [10.922903, 1.06874, 12.745195], [9.483937, -3.363874, 10.660477], [8.919721, 0.717455, 10.631568], [2.485496, 1.912913, 10.617732], [10.692232, 3.057147, 10.667371], [4.264451, 4.25748, 10.65545], [8.66303, 2.820905, 8.656825], [2.283056, 3.951136, 8.569706], [4.567337, 2.270865, 8.547586], [3.978431, 6.248636, 8.574107], [9.189362, -1.292194, 8.548458], [10.680034, 3.12877, 6.575263], [4.372247, 4.324379, 6.247691], [6.677238, 2.4496, 6.577543], [9.001935, 0.837028, 6.613071], [2.490579, 1.91331, 6.531201], [4.947352, -0.469772, 17.25855], [10.706873, 5.602318, 17.170437], [7.798374, -0.277055, 17.23005], [2.090789, -0.46911, 17.146402], [7.693405, 5.482139, 17.23688], [6.303256, 1.086829, 19.224382], [9.222644, -1.923398, 19.294797], [6.256985, 6.837453, 19.285882], [9.240782, 3.969727, 19.160956], [9.25235, 6.877725, 19.294913], [5.999875, 3.071588, 0.003436], [7.724458, 5.383613, 21.291326], [4.830788, -0.452016, 21.296348], [8.892975, 5.94208, 0.024452], [5.9993, 0.182431, 0.041131], [7.465812, 4.467082, 2.075189], [4.477517, -1.318533, 2.114241], [4.492577, 1.531092, 2.108657], [7.402442, -1.340843, 2.003351], [4.513508, 7.43402, 2.103325], [8.847676, 5.95066, 4.096437], [6.011496, 0.121015, 4.139528], [11.707548, 5.944724, 4.060711], [5.96533, 5.849774, 4.056943], [2.977967, 0.016474, 4.422636], [8.30614, 4.638315, 14.73273], [4.688174, 0.242221, 14.679781], [6.883495, -1.4966, 14.919294], [9.566569, -3.291936, 14.718716], [6.081539, 6.547246, 14.969376], [10.387407, 5.034831, 12.748637], [6.86083, 0.391811, 12.70737], [6.276452, 4.549077, 12.749925], [2.760648, -0.179078, 12.643148], [5.101254, -1.915928, 12.746547], [6.576748, 2.485511, 10.622152], [6.024396, 6.55728, 10.632305], [8.339836, 4.807557, 10.689598], [4.852021, 0.151342, 10.637281], [7.169261, -1.639494, 10.675423], [2.810698, -0.109971, 8.653454], [5.214127, -1.895597, 8.576195], [10.411128, 5.159213, 8.558924], [6.889789, 0.406362, 8.580881], [6.302709, 4.548884, 8.556086], [4.840804, 0.218967, 6.586853], [7.280927, -1.507513, 6.237092], [3.754583, 8.282839, 6.568648], [6.094101, 6.666742, 6.611249], [8.336019, 4.838078, 6.53319]]}}, {"cell": "Σ5(100) twist boundary with one P", "site": "in place of one Au, 0.4 Å from site 1, with like sites only 2.70 Å apart, 7 neighbours at 2.46–2.70 Å and the next at 3.08", "energy_from_the_grain_eV": -0.493, "k_mesh": [4, 4, 2], "energy_eV": -1303941.7580464596, "stress_GPa": [[1.8965, 0.0112, -0.093], [0.0112, 1.8918, -0.3214], [-0.093, -0.3214, 0.6293]], "total_site_moment_bohr_magnetons": 0.0, "start_made_by": "relaxation in the learned potential PET-OMat", "start_angstrom": {"symbols": ["Au", "Au", "Au", "Au", "Au", "Au", "Au", "Au", "Au", "Au", "Au", "Au", "Au", "Au", "Au", "Au", "Au", "Au", "Au", "Au", "P", "Au", "Au", "Au", "Au", "Au", "Au", "Au", "Au", "Au", "Au", "Au", "Au", "Au", "Au", "Au", "Au", "Au", "Au", "Au", "Au", "Au", "Au", "Au", "Au", "Au", "Au", "Au", "Au", "Au", "Au", "Au", "Au", "Au", "Au", "Au", "Au", "Au", "Au", "Au", "Au", "Au", "Au", "Au", "Au", "Au", "Au", "Au", "Au", "Au", "Au", "Au", "Au", "Au", "Au", "Au", "Au", "Au", "Au", "Au", "Au", "Au", "Au", "Au", "Au", "Au", "Au", "Au", "Au", "Au", "Au", "Au", "Au", "Au", "Au", "Au", "Au", "Au", "Au", "Au"], "cell": [[8.748961, -2.91632, 0.0], [2.91632, 8.748961, 0.0], [1.749792, -0.583264, 21.268301]], "positions": [[10.544451, 2.203404, 17.192963], [4.682288, 2.31369, 16.865244], [4.684946, 5.239966, 17.247774], [7.651227, 2.234106, 17.230438], [10.44523, -0.688473, 17.209126], [11.933744, 3.700341, 19.238697], [6.128383, 3.642287, 19.210819], [9.072433, 0.77153, 19.312863], [3.237221, 0.806789, 19.197188], [3.252719, 3.66582, 19.200162], [0.018297, -0.133887, 0.061601], [10.51743, -0.734631, 21.322013], [10.529529, 2.16705, 21.333791], [2.900888, 2.786019, 0.011768], [2.922791, 5.684811, 0.026451], [1.462484, 1.249543, 2.224152], [10.100128, 1.258496, 2.194209], [10.212277, 4.133239, 2.106695], [4.441456, 4.247316, 2.012125], [7.267748, 1.324614, 2.181864], [2.95747, 2.834471, 3.635987], [2.982354, 5.484139, 4.132747], [5.593011, 2.671535, 4.22102], [8.664142, -0.289933, 4.228961], [8.659288, 2.864014, 4.399587], [2.712852, 2.108492, 14.709688], [10.868034, 3.328256, 14.738829], [4.369775, 4.414398, 14.704016], [6.721239, 2.776344, 14.745753], [9.0647, 0.907401, 15.077468], [4.714008, 2.439117, 12.64048], [4.168721, 6.534995, 12.744299], [9.389677, -1.002233, 12.725873], [8.789252, 2.988894, 12.719296], [11.079326, 1.307057, 12.71749], [9.682279, -3.029193, 10.626929], [9.097201, 1.011827, 10.612775], [2.655914, 2.220429, 10.626718], [10.85694, 3.356154, 10.633599], [4.399631, 4.529729, 10.650668], [8.833217, 3.070496, 8.648913], [2.425746, 4.263574, 8.453014], [4.673855, 2.531131, 8.563237], [4.095161, 6.590733, 8.558321], [9.419898, -0.914363, 8.47937], [10.803815, 3.554235, 6.469273], [4.435211, 4.549466, 6.398341], [6.776504, 2.808946, 6.628893], [9.068722, 1.125489, 6.531434], [2.538837, 2.358576, 5.99239], [4.704741, -0.718683, 17.186564], [10.515772, 5.22658, 16.862824], [7.600514, -0.609691, 17.251684], [1.804842, -0.666789, 17.229015], [7.535499, 5.132251, 17.204349], [6.089918, 0.776281, 19.218172], [9.044977, -2.17973, 19.241075], [6.15255, 6.619649, 19.299672], [9.092512, 3.708064, 19.202869], [9.089646, 6.569233, 19.196949], [5.843829, 2.758519, 0.027119], [7.609237, 5.092803, 21.269686], [4.669096, -0.705216, 21.296686], [8.760138, 5.688658, 0.033362], [5.822995, -0.136632, 0.050466], [7.323125, 4.161194, 2.120691], [4.317919, -1.646821, 2.080524], [4.336358, 1.243719, 2.105652], [7.309246, -1.616085, 2.053683], [4.387264, 7.134173, 2.12019], [8.770673, 5.711768, 4.057377], [5.803231, -0.228854, 4.114877], [11.564762, 5.472408, 4.182381], [5.917398, 5.553833, 4.195644], [2.872582, -0.276544, 4.356486], [8.55346, 5.029054, 14.702742], [5.033307, 0.414384, 14.737537], [7.282979, -1.403743, 14.697428], [9.625537, -3.053853, 14.740299], [6.144951, 6.737137, 15.083308], [10.555943, 5.365355, 12.632924], [7.086297, 0.705046, 12.733414], [6.472569, 4.821816, 12.738348], [2.945301, 0.078895, 12.72621], [5.247163, -1.608602, 12.71638], [6.76251, 2.76976, 10.648068], [6.159879, 6.862247, 10.655037], [8.505497, 5.118967, 10.648378], [5.013053, 0.44475, 10.639133], [7.355027, -1.287901, 10.630989], [2.976375, 0.214608, 8.614653], [5.314373, -1.543334, 8.570388], [10.580976, 5.492923, 8.572593], [7.016066, 0.708213, 8.535886], [6.410555, 4.854371, 8.647488], [4.823748, 0.642996, 6.480736], [7.229708, -1.383235, 6.332714], [3.959896, 8.73788, 6.589149], [6.201304, 6.889908, 6.597633], [8.42256, 5.083853, 6.653562]]}, "relaxed_by_dft_angstrom": {"symbols": ["Au", "Au", "Au", "Au", "Au", "Au", "Au", "Au", "Au", "Au", "Au", "Au", "Au", "Au", "Au", "Au", "Au", "Au", "Au", "Au", "P", "Au", "Au", "Au", "Au", "Au", "Au", "Au", "Au", "Au", "Au", "Au", "Au", "Au", "Au", "Au", "Au", "Au", "Au", "Au", "Au", "Au", "Au", "Au", "Au", "Au", "Au", "Au", "Au", "Au", "Au", "Au", "Au", "Au", "Au", "Au", "Au", "Au", "Au", "Au", "Au", "Au", "Au", "Au", "Au", "Au", "Au", "Au", "Au", "Au", "Au", "Au", "Au", "Au", "Au", "Au", "Au", "Au", "Au", "Au", "Au", "Au", "Au", "Au", "Au", "Au", "Au", "Au", "Au", "Au", "Au", "Au", "Au", "Au", "Au", "Au", "Au", "Au", "Au", "Au"], "cell": [[8.748961, -2.91632, 0.0], [2.91632, 8.748961, 0.0], [1.749792, -0.583264, 21.268301]], "positions": [[10.538603, 2.199399, 17.193561], [4.688229, 2.310414, 16.864139], [4.678713, 5.233579, 17.239783], [7.654094, 2.234701, 17.219099], [10.448156, -0.701373, 17.204681], [11.933916, 3.690354, 19.236722], [6.124729, 3.632216, 19.199582], [9.065409, 0.759866, 19.300127], [3.23528, 0.799515, 19.199331], [3.249223, 3.658104, 19.193595], [0.014373, -0.138465, 0.052041], [10.518379, -0.736582, 21.312393], [10.519881, 2.166108, 21.31742], [2.904817, 2.78321, 0.010261], [2.917321, 5.675413, 0.029491], [1.472796, 1.262827, 2.227703], [10.099995, 1.2662, 2.195974], [10.20388, 4.140146, 2.093474], [4.434937, 4.237472, 2.007757], [7.271373, 1.340153, 2.169912], [2.959195, 2.883324, 3.73087], [2.99754, 5.506747, 4.122048], [5.608728, 2.690257, 4.205978], [8.673815, -0.285485, 4.212439], [8.666173, 2.863039, 4.394672], [2.725892, 2.111263, 14.709171], [10.867657, 3.333571, 14.740371], [4.366821, 4.427626, 14.694034], [6.71674, 2.790823, 14.73901], [9.066961, 0.907363, 15.079007], [4.71714, 2.446838, 12.634506], [4.164021, 6.544748, 12.744059], [9.389524, -0.997299, 12.731428], [8.786015, 2.999553, 12.717015], [11.071265, 1.306404, 12.722533], [9.681682, -3.036946, 10.629153], [9.088754, 1.015483, 10.623254], [2.655966, 2.213447, 10.631401], [10.852462, 3.351882, 10.638325], [4.39627, 4.529671, 10.653329], [8.831719, 3.070146, 8.648394], [2.418646, 4.239765, 8.472284], [4.681636, 2.53598, 8.553392], [4.088914, 6.571433, 8.554948], [9.404115, -0.936298, 8.503147], [10.786471, 3.52428, 6.473948], [4.439597, 4.552734, 6.404183], [6.797793, 2.798542, 6.617017], [9.0774, 1.110343, 6.53485], [2.54213, 2.313806, 6.082525], [4.705068, -0.715375, 17.190744], [10.51559, 5.224658, 16.867702], [7.600174, -0.612904, 17.243817], [1.809592, -0.678674, 17.22993], [7.532432, 5.133659, 17.2027], [6.095931, 0.767018, 19.216556], [9.036793, -2.193059, 19.230707], [6.14664, 6.604867, 19.296537], [9.087815, 3.706751, 19.198389], [9.084276, 6.566018, 19.199487], [5.84048, 2.758024, 0.019212], [7.600328, 5.096112, 21.271311], [4.664793, -0.701831, 21.293972], [8.75301, 5.687343, 0.029508], [5.826775, -0.13902, 0.051505], [7.320121, 4.176319, 2.113089], [4.31608, -1.62457, 2.07755], [4.324613, 1.250246, 2.122014], [7.316101, -1.616044, 2.040929], [4.384567, 7.152855, 2.123227], [8.758209, 5.72859, 4.049075], [5.831938, -0.217251, 4.107235], [11.546499, 5.485099, 4.183814], [5.911241, 5.567578, 4.186518], [2.877354, -0.256417, 4.360787], [8.553972, 5.027073, 14.702696], [5.039106, 0.415714, 14.736124], [7.278449, -1.405577, 14.694468], [9.628712, -3.042537, 14.748342], [6.149499, 6.74617, 15.082671], [10.558204, 5.370841, 12.63411], [7.085027, 0.711443, 12.739189], [6.469176, 4.83481, 12.725687], [2.946898, 0.083019, 12.728535], [5.245829, -1.607532, 12.712128], [6.758572, 2.769758, 10.639355], [6.153855, 6.865076, 10.645941], [8.502777, 5.119371, 10.645249], [5.011092, 0.443536, 10.638667], [7.35364, -1.287994, 10.642253], [2.977158, 0.212226, 8.613577], [5.319843, -1.555182, 8.574372], [10.576693, 5.484314, 8.57739], [7.013758, 0.703236, 8.538691], [6.41284, 4.852491, 8.635126], [4.843688, 0.629059, 6.484526], [7.251378, -1.367512, 6.342578], [3.955749, 8.693103, 6.593694], [6.21986, 6.894501, 6.591992], [8.43297, 5.086092, 6.640296]]}}], "run_times": ["r²SCAN equation of state in the DFT code (1 atoms): 14 s on 16 vCPUs (Intel Xeon).", "vibrations with the learned potential PET-OMat (108 atoms): 68 s on 16 vCPUs (Intel Xeon).", "search for sites, and vibrations, with the learned potential PET-OMat, 4 runs (96 to 108 atoms): 152 to 358 s each on 16 vCPUs (AMD EPYC).", "r²SCAN relaxation, 5 runs (96 to 108 atoms): 41 to 301 s each on 16 vCPUs (AMD EPYC, Intel Xeon).", "r²SCAN relaxation, 10 runs (96 to 108 atoms): 173 to 721 s each on 60 vCPUs (AMD EPYC, Intel Xeon).", "search for the boundary's structure with the learned potential PET-OMat, 3 runs (96 to 100 atoms): 54 to 71 s each on 16 vCPUs (AMD EPYC, Intel Xeon)."]}